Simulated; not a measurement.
{"material": "Ir in Al at 850 K", "family": "solutes at the grain boundaries of a chip's metals", "design": {"metal": "Al", "solute": "Ir", "kelvin": 850}, "subject": "A solute's segregation to high-angle grain boundaries of a metal", "method": "The DFT code: r²SCAN with PAW at 420 eV and Gaussian smearing of 0.2 eV, extrapolated to none, with spin where the host is Ni, and a starting spin on solutes that may keep one. One solute lies in a cube of 108 atoms, or at one of three high-angle boundaries in a periodic bicrystal of 88 to 100. The learned potential PET-OMat (or PET-MAD, for O and F in Ni) picks up to four sites at each, and DFT relaxes them. The boundaries' widths, the harmonic vibrations and the thermal expansion come from such a potential. White and Coghlan's isotherm combines the sites. Each energy is corrected, from DFT's stress, for the strain that the cell would release if the grain could swell or the boundary widen. The boundary's stiffness is the potential's.", "check_against_measurements": {"summary": "Fourteen pairs, eleven in Cu or Ni and one each in Al, Pt and Nb, were compared with tracer diffusion, Auger spectra, microanalysis and boundary energies (among them Divinski and co-workers' on Ag, Bi, Ge and Ni in Cu), whose methods can differ by 0.3 eV, and by 0.9 for Fe in Cu. The change between two solutes, which was tested only in Cu and Ni, was 0.28 eV off, against 0.46 for predicting no change (in Cu alone, 0.27 against 0.34), with 17 of 18 large changes in the right direction, and our values were on average 0.2 eV too strong, and up to 0.5, or 0.7 for Co in Nb, a metal that isn't offered because one of our boundaries in it is unsound. The measured values were about 0.6 of ours, so the error grows with the strength, and none stronger than −1.1 eV was checked outside Fe. In Fe, which isn't offered, ten pairs did worse than predicting no change (0.55 against 0.35). Six more pairs, whose measurements are probably only bounds, came out 0.2 to 0.7 eV stronger than those, and nothing checks a solute in Ag, the deepest site or the added volume. The clean boundaries' energies, which the reports print, failed a check against hot metals (0.92 J/m² in Cu, against 0.63).", "properties": {"free energy of segregation to the boundaries": {"bar": "missed, with an error in a change of 0.28 eV on the fourteen pairs that we picked after seeing the measurements and before calculating, which is just at the bar and beats the 0.46 of predicting no change, and of 0.47 eV, with 12 of 18 large changes in the right direction, under the rules as first written, where predicting no change gives 0.39", "least_change_taken_as_resolved": "0.55 eV"}}, "failed": {"a clean boundary's energy": "an error in a change of 0.60 in the logarithm, against a bar of 0.30 and 0.50 for predicting no change"}}, "limits": "Three ordered boundaries stand for a polycrystal's. The sites fill independently, so solutes neither attract nor repel one another, beyond their own images 7 to 10 Å away. Whether the solute would dissolve or precipitate isn't tested. A site is set aside if the boundary rebuilds around it and stays so without the solute. In the small cell one grain can slide about 1 Å towards a solute. Such sites are kept, and their number is rough. A solute with no preference comes out near −0.05 eV, since the sites that are counted can make several monolayers. A solute with spin starts from one state in each cell, and no lower one is sought. In test cells of non-magnetic metals, of which only Cu's had a grain boundary, other starts lowered none by more than 0.13 eV, except Co in Au (0.7 eV).", "values": [{"property": "volume that one dissolved atom adds", "value": -7.568, "unit": "Å³"}, {"property": "free energy of segregation to the boundaries", "value": -0.657, "unit": "eV"}, {"property": "segregation energy at the deepest site that was calculated", "value": -0.826, "unit": "eV"}], "free_energy_of_segregation_eV_by_kelvin": {"400": -0.622, "500": -0.63, "600": -0.638, "700": -0.646, "800": -0.653, "900": -0.66}, "report": "Al is fcc here, with a = 3.993 Å and a bulk modulus of 92 GPa.\nIn the grain, Ir (in place of one Al, 12 neighbours at 2.76 Å and the next at 4.02) changes the volume by -7.57 Å³, or -48% of one Al atom's. The learned potential PET-OMat relaxed that cell, and r²SCAN relaxed it further.\nThe energy to move one Ir from the grain to each site, without vibrations, so that a negative one attracts it. The learned potential PET-OMat picked and first relaxed these sites, and r²SCAN in the DFT code relaxed them further wherever its forces asked for that. A site's number names a place in that clean boundary, and is the same for every solute in this metal. Its count can take in other sites that are nearly alike.\n  Σ5(210) tilt, clean 0.66 J/m² at 0 K:\n    -0.83 eV, counted as 5.6 sites/nm² (interstitial, 9 neighbours at 2.47–2.72 Å and the next at 3.32)\n    -0.63 eV, counted as 5.6 sites/nm² (in place of one Al, 0.5 Å from site 1, with like sites only 2.54 Å apart, 9 neighbours at 2.49–2.63 Å and the next at 3.67)\n    -0.62 eV, counted as 5.6 sites/nm² (in place of one Al, 0.5 Å from site 1, with like sites only 2.54 Å apart, 9 neighbours at 2.49–2.63 Å and the next at 3.67)\n  Σ9(221) tilt, clean 0.61 J/m² at 0 K:\n    -0.48 eV, counted as 8.4 sites/nm² (in place of one Al, with the grains slid, 10 neighbours at 2.53–2.75 Å and the next at 3.93)\n    -0.21 eV, counted as 4.2 sites/nm² (interstitial, with like sites only 2.00 Å apart, 9 neighbours at 2.40–2.69 Å and the next at 3.53)\n    -0.19 eV, counted as 7.0 sites/nm² (interstitial, with like sites only 2.82 Å apart, 9 neighbours at 2.45–2.76 Å and the next at 3.73)\n  Σ5(100) twist, clean 0.49 J/m² at 0 K:\n    -0.52 eV, counted as 20.1 sites/nm² (in place of one Al, 0.5 Å from site 1, with like sites only 2.62 Å apart, 9 neighbours at 2.53–2.64 Å and the next at 3.62)\n    -0.11 eV, counted as 20.1 sites/nm² (in place of one Al, 0.1 Å from site 3, with like sites only 2.79 Å apart, 12 neighbours at 2.63–2.87 Å and the next at 4.02)\n    -0.05 eV, counted as 10.0 sites/nm² (interstitial, with like sites only 2.74 Å apart, 9 neighbours at 2.42–2.69 Å and the next at 3.49)\nTo the three boundaries together, at 850 K and a quarter of a monolayer, the free energy of segregation is -0.66 eV. It would be -0.60 without the vibrations and thermal expansion, which are the learned potential's, on the structures that it relaxed.", "cells": [{"cell": "clean grain", "dft_version": "0.2.0", "k_mesh": [8, 8, 8], "energy_eV": -58364.29508489518, "stress_GPa": [[-0.036, 0.0, -0.0], [0.0, -0.036, 0.0], [-0.0, 0.0, -0.036]], "total_site_moment_bohr_magnetons": 0.0, "start_made_by": "the ideal lattice", "start_angstrom": {"symbols": ["Al", "Al", "Al", "Al", "Al", "Al", "Al", "Al", "Al", "Al", "Al", "Al", "Al", "Al", "Al", "Al", "Al", "Al", "Al", "Al", "Al", "Al", "Al", "Al", "Al", "Al", "Al", "Al", "Al", "Al", "Al", "Al", "Al", "Al", "Al", "Al", "Al", "Al", "Al", "Al", "Al", "Al", "Al", "Al", "Al", "Al", "Al", "Al", "Al", "Al", "Al", "Al", "Al", "Al", "Al", "Al", "Al", "Al", "Al", "Al", "Al", "Al", "Al", "Al", "Al", "Al", "Al", "Al", "Al", "Al", "Al", "Al", "Al", "Al", "Al", "Al", "Al", "Al", "Al", "Al", "Al", "Al", "Al", "Al", "Al", "Al", "Al", "Al", "Al", "Al", "Al", "Al", "Al", "Al", "Al", "Al", "Al", "Al", "Al", "Al", "Al", "Al", "Al", "Al", "Al", "Al", "Al", "Al"], "cell": [[11.9796, 0.0, 0.0], [0.0, 11.9796, 0.0], [0.0, 0.0, 11.9796]], "positions": [[0.0, 0.0, 0.0], [0.0, 1.9966, 1.9966], [1.9966, 0.0, 1.9966], [1.9966, 1.9966, 0.0], [0.0, 0.0, 3.9932], [0.0, 1.9966, 5.9898], [1.9966, 0.0, 5.9898], [1.9966, 1.9966, 3.9932], [0.0, 0.0, 7.9864], [0.0, 1.9966, 9.983], [1.9966, 0.0, 9.983], [1.9966, 1.9966, 7.9864], [0.0, 3.9932, 0.0], [0.0, 5.9898, 1.9966], [1.9966, 3.9932, 1.9966], [1.9966, 5.9898, 0.0], [0.0, 3.9932, 3.9932], [0.0, 5.9898, 5.9898], [1.9966, 3.9932, 5.9898], [1.9966, 5.9898, 3.9932], [0.0, 3.9932, 7.9864], [0.0, 5.9898, 9.983], [1.9966, 3.9932, 9.983], [1.9966, 5.9898, 7.9864], [0.0, 7.9864, 0.0], [0.0, 9.983, 1.9966], [1.9966, 7.9864, 1.9966], [1.9966, 9.983, 0.0], [0.0, 7.9864, 3.9932], [0.0, 9.983, 5.9898], [1.9966, 7.9864, 5.9898], [1.9966, 9.983, 3.9932], [0.0, 7.9864, 7.9864], [0.0, 9.983, 9.983], [1.9966, 7.9864, 9.983], [1.9966, 9.983, 7.9864], [3.9932, 0.0, 0.0], [3.9932, 1.9966, 1.9966], [5.9898, 0.0, 1.9966], [5.9898, 1.9966, 0.0], [3.9932, 0.0, 3.9932], [3.9932, 1.9966, 5.9898], [5.9898, 0.0, 5.9898], [5.9898, 1.9966, 3.9932], [3.9932, 0.0, 7.9864], [3.9932, 1.9966, 9.983], [5.9898, 0.0, 9.983], [5.9898, 1.9966, 7.9864], [3.9932, 3.9932, 0.0], [3.9932, 5.9898, 1.9966], [5.9898, 3.9932, 1.9966], [5.9898, 5.9898, 0.0], [3.9932, 3.9932, 3.9932], [3.9932, 5.9898, 5.9898], [5.9898, 3.9932, 5.9898], [5.9898, 5.9898, 3.9932], [3.9932, 3.9932, 7.9864], [3.9932, 5.9898, 9.983], [5.9898, 3.9932, 9.983], [5.9898, 5.9898, 7.9864], [3.9932, 7.9864, 0.0], [3.9932, 9.983, 1.9966], [5.9898, 7.9864, 1.9966], [5.9898, 9.983, 0.0], [3.9932, 7.9864, 3.9932], [3.9932, 9.983, 5.9898], [5.9898, 7.9864, 5.9898], [5.9898, 9.983, 3.9932], [3.9932, 7.9864, 7.9864], [3.9932, 9.983, 9.983], [5.9898, 7.9864, 9.983], [5.9898, 9.983, 7.9864], [7.9864, 0.0, 0.0], [7.9864, 1.9966, 1.9966], [9.983, 0.0, 1.9966], [9.983, 1.9966, 0.0], [7.9864, 0.0, 3.9932], [7.9864, 1.9966, 5.9898], [9.983, 0.0, 5.9898], [9.983, 1.9966, 3.9932], [7.9864, 0.0, 7.9864], [7.9864, 1.9966, 9.983], [9.983, 0.0, 9.983], [9.983, 1.9966, 7.9864], [7.9864, 3.9932, 0.0], [7.9864, 5.9898, 1.9966], [9.983, 3.9932, 1.9966], [9.983, 5.9898, 0.0], [7.9864, 3.9932, 3.9932], [7.9864, 5.9898, 5.9898], [9.983, 3.9932, 5.9898], [9.983, 5.9898, 3.9932], [7.9864, 3.9932, 7.9864], [7.9864, 5.9898, 9.983], [9.983, 3.9932, 9.983], [9.983, 5.9898, 7.9864], [7.9864, 7.9864, 0.0], [7.9864, 9.983, 1.9966], [9.983, 7.9864, 1.9966], [9.983, 9.983, 0.0], [7.9864, 7.9864, 3.9932], [7.9864, 9.983, 5.9898], [9.983, 7.9864, 5.9898], [9.983, 9.983, 3.9932], [7.9864, 7.9864, 7.9864], [7.9864, 9.983, 9.983], [9.983, 7.9864, 9.983], [9.983, 9.983, 7.9864]]}, "relaxed_by_dft_angstrom": {"symbols": ["Al", "Al", "Al", "Al", "Al", "Al", "Al", "Al", "Al", "Al", "Al", "Al", "Al", "Al", "Al", "Al", "Al", "Al", "Al", "Al", "Al", "Al", "Al", "Al", "Al", "Al", "Al", "Al", "Al", "Al", "Al", "Al", "Al", "Al", "Al", "Al", "Al", "Al", "Al", "Al", "Al", "Al", "Al", "Al", "Al", "Al", "Al", "Al", "Al", "Al", "Al", "Al", "Al", "Al", "Al", "Al", "Al", "Al", "Al", "Al", "Al", "Al", "Al", "Al", "Al", "Al", "Al", "Al", "Al", "Al", "Al", "Al", "Al", "Al", "Al", "Al", "Al", "Al", "Al", "Al", "Al", "Al", "Al", "Al", "Al", "Al", "Al", "Al", "Al", "Al", "Al", "Al", "Al", "Al", "Al", "Al", "Al", "Al", "Al", "Al", "Al", "Al", "Al", "Al", "Al", "Al", "Al", "Al"], "cell": [[11.9796, 0.0, 0.0], [0.0, 11.9796, 0.0], [0.0, 0.0, 11.9796]], "positions": [[0.0, 0.0, -0.0], [0.0, 1.9966, 1.9966], [1.9966, 0.0, 1.9966], [1.9966, 1.9966, -0.0], [0.0, 0.0, 3.9932], [0.0, 1.9966, 5.9898], [1.9966, 0.0, 5.9898], [1.9966, 1.9966, 3.9932], [0.0, 0.0, 7.9864], [0.0, 1.9966, 9.983], [1.9966, 0.0, 9.983], [1.9966, 1.9966, 7.9864], [0.0, 3.9932, -0.0], [0.0, 5.9898, 1.9966], [1.9966, 3.9932, 1.9966], [1.9966, 5.9898, -0.0], [0.0, 3.9932, 3.9932], [0.0, 5.9898, 5.9898], [1.9966, 3.9932, 5.9898], [1.9966, 5.9898, 3.9932], [0.0, 3.9932, 7.9864], [0.0, 5.9898, 9.983], [1.9966, 3.9932, 9.983], [1.9966, 5.9898, 7.9864], [0.0, 7.9864, -0.0], [0.0, 9.983, 1.9966], [1.9966, 7.9864, 1.9966], [1.9966, 9.983, -0.0], [0.0, 7.9864, 3.9932], [0.0, 9.983, 5.9898], [1.9966, 7.9864, 5.9898], [1.9966, 9.983, 3.9932], [0.0, 7.9864, 7.9864], [0.0, 9.983, 9.983], [1.9966, 7.9864, 9.983], [1.9966, 9.983, 7.9864], [3.9932, 0.0, -0.0], [3.9932, 1.9966, 1.9966], [5.9898, 0.0, 1.9966], [5.9898, 1.9966, -0.0], [3.9932, 0.0, 3.9932], [3.9932, 1.9966, 5.9898], [5.9898, 0.0, 5.9898], [5.9898, 1.9966, 3.9932], [3.9932, 0.0, 7.9864], [3.9932, 1.9966, 9.983], [5.9898, 0.0, 9.983], [5.9898, 1.9966, 7.9864], [3.9932, 3.9932, -0.0], [3.9932, 5.9898, 1.9966], [5.9898, 3.9932, 1.9966], [5.9898, 5.9898, -0.0], [3.9932, 3.9932, 3.9932], [3.9932, 5.9898, 5.9898], [5.9898, 3.9932, 5.9898], [5.9898, 5.9898, 3.9932], [3.9932, 3.9932, 7.9864], [3.9932, 5.9898, 9.983], [5.9898, 3.9932, 9.983], [5.9898, 5.9898, 7.9864], [3.9932, 7.9864, -0.0], [3.9932, 9.983, 1.9966], [5.9898, 7.9864, 1.9966], [5.9898, 9.983, -0.0], [3.9932, 7.9864, 3.9932], [3.9932, 9.983, 5.9898], [5.9898, 7.9864, 5.9898], [5.9898, 9.983, 3.9932], [3.9932, 7.9864, 7.9864], [3.9932, 9.983, 9.983], [5.9898, 7.9864, 9.983], [5.9898, 9.983, 7.9864], [7.9864, 0.0, -0.0], [7.9864, 1.9966, 1.9966], [9.983, 0.0, 1.9966], [9.983, 1.9966, -0.0], [7.9864, 0.0, 3.9932], [7.9864, 1.9966, 5.9898], [9.983, 0.0, 5.9898], [9.983, 1.9966, 3.9932], [7.9864, 0.0, 7.9864], [7.9864, 1.9966, 9.983], [9.983, 0.0, 9.983], [9.983, 1.9966, 7.9864], [7.9864, 3.9932, -0.0], [7.9864, 5.9898, 1.9966], [9.983, 3.9932, 1.9966], [9.983, 5.9898, -0.0], [7.9864, 3.9932, 3.9932], [7.9864, 5.9898, 5.9898], [9.983, 3.9932, 5.9898], [9.983, 5.9898, 3.9932], [7.9864, 3.9932, 7.9864], [7.9864, 5.9898, 9.983], [9.983, 3.9932, 9.983], [9.983, 5.9898, 7.9864], [7.9864, 7.9864, -0.0], [7.9864, 9.983, 1.9966], [9.983, 7.9864, 1.9966], [9.983, 9.983, -0.0], [7.9864, 7.9864, 3.9932], [7.9864, 9.983, 5.9898], [9.983, 7.9864, 5.9898], [9.983, 9.983, 3.9932], [7.9864, 7.9864, 7.9864], [7.9864, 9.983, 9.983], [9.983, 7.9864, 9.983], [9.983, 9.983, 7.9864]]}}, {"cell": "grain with one Ir", "site": "in place of one Al, 12 neighbours at 2.76 Å and the next at 4.02", "energy_from_the_grain_eV": 0.0, "k_mesh": [8, 8, 8], "energy_eV": -69774.68224074611, "stress_GPa": [[0.3681, 0.0, -0.0], [0.0, 0.3681, -0.0], [-0.0, -0.0, 0.3681]], "total_site_moment_bohr_magnetons": 0.0, "start_made_by": "relaxation in the learned potential PET-OMat", "start_angstrom": {"symbols": ["Ir", "Al", "Al", "Al", "Al", "Al", "Al", "Al", "Al", "Al", "Al", "Al", "Al", "Al", "Al", "Al", "Al", "Al", "Al", "Al", "Al", "Al", "Al", "Al", "Al", "Al", "Al", "Al", "Al", "Al", "Al", "Al", "Al", "Al", "Al", "Al", "Al", "Al", "Al", "Al", "Al", "Al", "Al", "Al", "Al", "Al", "Al", "Al", "Al", "Al", "Al", "Al", "Al", "Al", "Al", "Al", "Al", "Al", "Al", "Al", "Al", "Al", "Al", "Al", "Al", "Al", "Al", "Al", "Al", "Al", "Al", "Al", "Al", "Al", "Al", "Al", "Al", "Al", "Al", "Al", "Al", "Al", "Al", "Al", "Al", "Al", "Al", "Al", "Al", "Al", "Al", "Al", "Al", "Al", "Al", "Al", "Al", "Al", "Al", "Al", "Al", "Al", "Al", "Al", "Al", "Al", "Al", "Al"], "cell": [[11.9796, 0.0, 0.0], [0.0, 11.9796, 0.0], [0.0, 0.0, 11.9796]], "positions": [[0.001141, 0.002503, 0.005775], [0.001141, 1.958123, 1.961394], [1.956761, 0.002503, 1.961394], [1.956761, 1.958123, 0.005775], [0.001141, 0.002503, 4.025852], [0.001141, 2.008526, 5.995575], [2.007165, 0.002503, 5.995575], [1.981263, 1.982625, 3.976418], [0.001141, 0.002503, 7.965298], [0.001141, 1.958123, 10.029756], [1.956761, 0.002503, 10.029756], [1.981263, 1.982625, 8.014732], [0.001141, 4.02258, 0.005775], [0.001141, 5.992303, 2.011798], [1.981263, 3.973146, 1.985897], [2.007165, 5.992303, 0.005775], [0.001141, 3.993881, 3.997152], [0.001141, 5.992303, 5.995575], [2.002492, 3.993808, 5.995575], [2.002492, 5.992303, 3.99708], [0.001141, 3.993881, 7.993998], [0.001141, 5.992303, 9.979352], [1.981263, 3.973146, 10.005253], [2.002492, 5.992303, 7.99407], [0.001141, 7.962026, 0.005775], [0.001141, 10.026484, 1.961394], [1.981263, 8.01146, 1.985897], [1.956761, 10.026484, 0.005775], [0.001141, 7.990726, 3.997152], [0.001141, 9.97608, 5.995575], [2.002492, 7.990798, 5.995575], [1.981263, 10.001981, 3.976418], [0.001141, 7.990726, 7.993998], [0.001141, 10.026484, 10.029756], [1.981263, 8.01146, 10.005253], [1.981263, 10.001981, 8.014732], [4.021219, 0.002503, 0.005775], [3.971784, 1.982625, 1.985897], [5.990941, 0.002503, 2.011798], [5.990941, 2.008526, 0.005775], [3.992519, 0.002503, 3.997152], [3.992446, 2.003854, 5.995575], [5.990941, 0.002503, 5.995575], [5.990941, 2.003854, 3.99708], [3.992519, 0.002503, 7.993998], [3.971784, 1.982625, 10.005253], [5.990941, 0.002503, 9.979352], [5.990941, 2.003854, 7.99407], [3.992519, 3.993881, 0.005775], [3.992446, 5.992303, 2.007126], [5.990941, 3.993808, 2.007126], [5.990941, 5.992303, 0.005775], [3.983699, 3.985061, 3.988332], [3.998927, 5.992303, 5.995575], [5.990941, 4.000289, 5.995575], [5.990941, 5.992303, 4.00356], [3.983699, 3.985061, 8.002818], [3.992446, 5.992303, 9.984024], [5.990941, 3.993808, 9.984024], [5.990941, 5.992303, 7.98759], [3.992519, 7.990726, 0.005775], [3.971784, 10.001981, 1.985897], [5.990941, 7.990798, 2.007126], [5.990941, 9.97608, 0.005775], [3.983699, 7.999546, 3.988332], [3.992446, 9.980752, 5.995575], [5.990941, 7.984318, 5.995575], [5.990941, 9.980752, 3.99708], [3.983699, 7.999546, 8.002818], [3.971784, 10.001981, 10.005253], [5.990941, 7.990798, 9.984024], [5.990941, 9.980752, 7.99407], [7.960664, 0.002503, 0.005775], [8.010099, 1.982625, 1.985897], [10.025122, 0.002503, 1.961394], [10.025122, 1.958123, 0.005775], [7.989364, 0.002503, 3.997152], [7.989436, 2.003854, 5.995575], [9.974718, 0.002503, 5.995575], [10.000619, 1.982625, 3.976418], [7.989364, 0.002503, 7.993998], [8.010099, 1.982625, 10.005253], [10.025122, 0.002503, 10.029756], [10.000619, 1.982625, 8.014732], [7.989364, 3.993881, 0.005775], [7.989436, 5.992303, 2.007126], [10.000619, 3.973146, 1.985897], [9.974718, 5.992303, 0.005775], [7.998184, 3.985061, 3.988332], [7.982956, 5.992303, 5.995575], [9.97939, 3.993808, 5.995575], [9.97939, 5.992303, 3.99708], [7.998184, 3.985061, 8.002818], [7.989436, 5.992303, 9.984024], [10.000619, 3.973146, 10.005253], [9.97939, 5.992303, 7.99407], [7.989364, 7.990726, 0.005775], [8.010099, 10.001981, 1.985897], [10.000619, 8.01146, 1.985897], [10.025122, 10.026484, 0.005775], [7.998184, 7.999546, 3.988332], [7.989436, 9.980752, 5.995575], [9.97939, 7.990798, 5.995575], [10.000619, 10.001981, 3.976418], [7.998184, 7.999546, 8.002818], [8.010099, 10.001981, 10.005253], [10.000619, 8.01146, 10.005253], [10.000619, 10.001981, 8.014732]]}, "relaxed_by_dft_angstrom": {"symbols": ["Ir", "Al", "Al", "Al", "Al", "Al", "Al", "Al", "Al", "Al", "Al", "Al", "Al", "Al", "Al", "Al", "Al", "Al", "Al", "Al", "Al", "Al", "Al", "Al", "Al", "Al", "Al", "Al", "Al", "Al", "Al", "Al", "Al", "Al", "Al", "Al", "Al", "Al", "Al", "Al", "Al", "Al", "Al", "Al", "Al", "Al", "Al", "Al", "Al", "Al", "Al", "Al", "Al", "Al", "Al", "Al", "Al", "Al", "Al", "Al", "Al", "Al", "Al", "Al", "Al", "Al", "Al", "Al", "Al", "Al", "Al", "Al", "Al", "Al", "Al", "Al", "Al", "Al", "Al", "Al", "Al", "Al", "Al", "Al", "Al", "Al", "Al", "Al", "Al", "Al", "Al", "Al", "Al", "Al", "Al", "Al", "Al", "Al", "Al", "Al", "Al", "Al", "Al", "Al", "Al", "Al", "Al", "Al"], "cell": [[11.9796, 0.0, 0.0], [0.0, 11.9796, 0.0], [0.0, 0.0, 11.9796]], "positions": [[0.001141, 0.002503, 0.005775], [0.001141, 1.954844, 1.958116], [1.953482, 0.002503, 1.958116], [1.953482, 1.954844, 0.005775], [0.001141, 0.002503, 4.02382], [0.001141, 2.003193, 5.995575], [2.001831, 0.002503, 5.995575], [1.983942, 1.985304, 3.978654], [0.001141, 0.002503, 7.96733], [0.001141, 1.954844, 10.033034], [1.953482, 0.002503, 10.033034], [1.983942, 1.985304, 8.012496], [0.001141, 4.020548, 0.005775], [0.001141, 5.992303, 2.006464], [1.983942, 3.975382, 1.988576], [2.001831, 5.992303, 0.005775], [0.001141, 3.996318, 3.99959], [0.001141, 5.992303, 5.995575], [2.004104, 3.995366, 5.995575], [2.004104, 5.992303, 3.998638], [0.001141, 3.996318, 7.99156], [0.001141, 5.992303, 9.984686], [1.983942, 3.975382, 10.002574], [2.004104, 5.992303, 7.992512], [0.001141, 7.964059, 0.005775], [0.001141, 10.029762, 1.958116], [1.983942, 8.009224, 1.988576], [1.953482, 10.029762, 0.005775], [0.001141, 7.988288, 3.99959], [0.001141, 9.981414, 5.995575], [2.004104, 7.98924, 5.995575], [1.983942, 9.999303, 3.978654], [0.001141, 7.988288, 7.99156], [0.001141, 10.029762, 10.033034], [1.983942, 8.009224, 10.002574], [1.983942, 9.999303, 8.012496], [4.019186, 0.002503, 0.005775], [3.97402, 1.985304, 1.988576], [5.990941, 0.002503, 2.006464], [5.990941, 2.003193, 0.005775], [3.994956, 0.002503, 3.99959], [3.994004, 2.005466, 5.995575], [5.990941, 0.002503, 5.995575], [5.990941, 2.005466, 3.998638], [3.994956, 0.002503, 7.99156], [3.97402, 1.985304, 10.002574], [5.990941, 0.002503, 9.984686], [5.990941, 2.005466, 7.992512], [3.994956, 3.996318, 0.005775], [3.994004, 5.992303, 2.008737], [5.990941, 3.995366, 2.008737], [5.990941, 5.992303, 0.005775], [3.987144, 3.988506, 3.991778], [4.00172, 5.992303, 5.995575], [5.990941, 4.003082, 5.995575], [5.990941, 5.992303, 4.006353], [3.987144, 3.988506, 7.999372], [3.994004, 5.992303, 9.982413], [5.990941, 3.995366, 9.982413], [5.990941, 5.992303, 7.984797], [3.994956, 7.988288, 0.005775], [3.97402, 9.999303, 1.988576], [5.990941, 7.98924, 2.008737], [5.990941, 9.981414, 0.005775], [3.987144, 7.9961, 3.991778], [3.994004, 9.979141, 5.995575], [5.990941, 7.981525, 5.995575], [5.990941, 9.979141, 3.998638], [3.987144, 7.9961, 7.999372], [3.97402, 9.999303, 10.002574], [5.990941, 7.98924, 9.982413], [5.990941, 9.979141, 7.992512], [7.962697, 0.002503, 0.005775], [8.007862, 1.985304, 1.988576], [10.0284, 0.002503, 1.958116], [10.0284, 1.954844, 0.005775], [7.986926, 0.002503, 3.99959], [7.987878, 2.005466, 5.995575], [9.980052, 0.002503, 5.995575], [9.997941, 1.985304, 3.978654], [7.986926, 0.002503, 7.99156], [8.007862, 1.985304, 10.002574], [10.0284, 0.002503, 10.033034], [9.997941, 1.985304, 8.012496], [7.986926, 3.996318, 0.005775], [7.987878, 5.992303, 2.008737], [9.997941, 3.975382, 1.988576], [9.980052, 5.992303, 0.005775], [7.994738, 3.988506, 3.991778], [7.980163, 5.992303, 5.995575], [9.977779, 3.995366, 5.995575], [9.977779, 5.992303, 3.998638], [7.994738, 3.988506, 7.999372], [7.987878, 5.992303, 9.982413], [9.997941, 3.975382, 10.002574], [9.977779, 5.992303, 7.992512], [7.986926, 7.988288, 0.005775], [8.007862, 9.999303, 1.988576], [9.997941, 8.009224, 1.988576], [10.0284, 10.029762, 0.005775], [7.994738, 7.9961, 3.991778], [7.987878, 9.979141, 5.995575], [9.977779, 7.98924, 5.995575], [9.997941, 9.999303, 3.978654], [7.994738, 7.9961, 7.999372], [8.007862, 9.999303, 10.002574], [9.997941, 8.009224, 10.002574], [9.997941, 9.999303, 8.012496]]}}, {"cell": "clean Σ5(210) tilt boundary", "dft_version": "0.2.0", "k_mesh": [6, 6, 3], "energy_eV": -47550.19484533505, "stress_GPa": [[1.1474, -0.0081, -0.0305], [-0.0081, 1.0438, -0.0202], [-0.0305, -0.0202, -0.1638]], "total_site_moment_bohr_magnetons": 0.0, "start_made_by": "relaxation in the learned potential PET-OMat", "start_angstrom": {"symbols": ["Al", "Al", "Al", "Al", "Al", "Al", "Al", "Al", "Al", "Al", "Al", "Al", "Al", "Al", "Al", "Al", "Al", "Al", "Al", "Al", "Al", "Al", "Al", "Al", "Al", "Al", "Al", "Al", "Al", "Al", "Al", "Al", "Al", "Al", "Al", "Al", "Al", "Al", "Al", "Al", "Al", "Al", "Al", "Al", "Al", "Al", "Al", "Al", "Al", "Al", "Al", "Al", "Al", "Al", "Al", "Al", "Al", "Al", "Al", "Al", "Al", "Al", "Al", "Al", "Al", "Al", "Al", "Al", "Al", "Al", "Al", "Al", "Al", "Al", "Al", "Al", "Al", "Al", "Al", "Al", "Al", "Al", "Al", "Al", "Al", "Al", "Al", "Al"], "cell": [[7.9864, 0.0, 0.0], [0.0, 8.929067, 0.0], [1.963323, -0.967316, 20.647925]], "positions": [[3.969121, 7.983656, 16.327994], [3.970422, 5.319845, 17.03033], [1.972177, 7.093885, 17.963649], [1.97211, 4.444408, 18.904418], [3.968736, 6.201106, 19.753597], [9.958331, -0.945847, 20.659217], [2.005004, 1.803582, 0.916911], [4.00163, 3.560279, 1.76609], [4.001562, 0.910802, 2.706859], [2.003317, 2.684842, 3.640178], [2.004619, 0.021032, 4.342514], [1.979569, 6.159783, 15.052795], [3.98274, 8.010216, 13.777139], [1.985715, 0.882248, 13.066823], [1.986866, 7.1207, 12.142896], [3.984285, 0.014464, 11.191094], [7.97837, 6.23461, 10.335254], [1.989455, 7.990224, 9.479414], [3.986874, 0.883988, 8.527612], [3.988024, 7.122439, 7.603685], [1.990999, -0.005528, 6.893369], [3.99417, 1.844905, 5.617713], [5.965721, 3.519122, 16.327994], [5.967022, 0.855312, 17.03033], [3.968777, 2.629352, 17.963649], [3.96871, -0.020125, 18.904418], [5.965336, 1.736572, 19.753597], [3.968531, 3.518686, 20.659217], [4.001604, 6.268115, 0.916911], [5.99823, 8.024813, 1.76609], [5.998162, 5.375336, 2.706859], [3.999917, 7.149376, 3.640178], [4.001219, 4.485565, 4.342514], [3.976169, 1.695249, 15.052795], [5.97934, 3.545683, 13.777139], [3.982315, 5.346782, 13.066823], [3.983466, 2.656167, 12.142896], [5.980885, 4.478997, 11.191094], [1.98857, 1.770077, 10.335254], [3.986055, 3.52569, 9.479414], [5.983474, 5.348521, 8.527612], [5.984624, 2.657906, 7.603685], [3.987599, 4.459005, 6.893369], [5.99077, 6.309438, 5.617713], [7.962321, 7.983656, 16.327994], [7.963622, 5.319845, 17.03033], [5.965377, 7.093885, 17.963649], [5.96531, 4.444408, 18.904418], [7.961936, 6.201106, 19.753597], [5.965131, -0.945847, 20.659217], [5.998204, 1.803582, 0.916911], [7.99483, 3.560279, 1.76609], [7.994762, 0.910802, 2.706859], [5.996517, 2.684842, 3.640178], [5.997819, 0.021032, 4.342514], [5.972769, 6.159783, 15.052795], [7.97594, 8.010216, 13.777139], [5.978915, 0.882248, 13.066823], [5.980066, 7.1207, 12.142896], [7.977485, 0.014464, 11.191094], [3.98517, 6.23461, 10.335254], [5.982655, 7.990224, 9.479414], [7.980074, 0.883988, 8.527612], [7.981224, 7.122439, 7.603685], [5.984199, -0.005528, 6.893369], [7.98737, 1.844905, 5.617713], [1.972521, 3.519122, 16.327994], [1.973822, 0.855312, 17.03033], [7.961977, 2.629352, 17.963649], [7.96191, -0.020125, 18.904418], [1.972136, 1.736572, 19.753597], [7.961731, 3.518686, 20.659217], [7.994804, 6.268115, 0.916911], [2.00503, 8.024813, 1.76609], [2.004962, 5.375336, 2.706859], [7.993117, 7.149376, 3.640178], [7.994419, 4.485565, 4.342514], [7.969369, 1.695249, 15.052795], [1.98614, 3.545683, 13.777139], [7.975515, 5.346782, 13.066823], [7.976666, 2.656167, 12.142896], [1.987685, 4.478997, 11.191094], [5.98177, 1.770077, 10.335254], [7.979255, 3.52569, 9.479414], [1.990274, 5.348521, 8.527612], [1.991424, 2.657906, 7.603685], [7.980799, 4.459005, 6.893369], [1.99757, 6.309438, 5.617713]]}, "relaxed_by_dft_angstrom": {"symbols": ["Al", "Al", "Al", "Al", "Al", "Al", "Al", "Al", "Al", "Al", "Al", "Al", "Al", "Al", "Al", "Al", "Al", "Al", "Al", "Al", "Al", "Al", "Al", "Al", "Al", "Al", "Al", "Al", "Al", "Al", "Al", "Al", "Al", "Al", "Al", "Al", "Al", "Al", "Al", "Al", "Al", "Al", "Al", "Al", "Al", "Al", "Al", "Al", "Al", "Al", "Al", "Al", "Al", "Al", "Al", "Al", "Al", "Al", "Al", "Al", "Al", "Al", "Al", "Al", "Al", "Al", "Al", "Al", "Al", "Al", "Al", "Al", "Al", "Al", "Al", "Al", "Al", "Al", "Al", "Al", "Al", "Al", "Al", "Al", "Al", "Al", "Al", "Al"], "cell": [[7.9864, 0.0, 0.0], [0.0, 8.929067, 0.0], [1.963323, -0.967316, 20.647925]], "positions": [[3.97259, 7.97898, 16.325213], [3.972203, 5.308927, 17.015453], [1.974022, 7.07277, 17.953382], [1.972997, 4.421212, 18.898987], [3.969067, 6.188509, 19.753048], [9.958331, -0.945848, 20.659217], [2.004673, 1.816178, 0.91746], [4.000743, 3.583476, 1.771521], [3.999718, 0.931918, 2.717126], [2.001537, 2.695761, 3.655055], [2.00115, 0.025707, 4.345295], [1.978063, 6.17674, 15.056726], [3.980667, 8.007582, 13.782592], [1.9841, 0.87279, 13.089037], [1.985766, 7.104908, 12.143829], [3.983712, 0.001213, 11.19996], [7.97837, 6.234611, 10.335254], [1.990027, 8.003474, 9.470548], [3.987973, 0.89978, 8.526679], [3.98964, 7.131898, 7.581471], [1.993072, -0.002894, 6.887916], [3.995676, 1.827947, 5.613782], [5.96919, 3.514447, 16.325213], [5.968803, 0.844393, 17.015453], [3.970622, 2.608236, 17.953382], [3.969597, -0.043322, 18.898987], [5.965667, 1.723976, 19.753048], [3.968531, 3.518686, 20.659217], [4.001273, 6.280712, 0.91746], [5.997343, 8.04801, 1.771521], [5.996318, 5.396451, 2.717126], [3.998137, 7.160294, 3.655055], [3.99775, 4.490241, 4.345295], [3.974663, 1.712207, 15.056726], [5.977267, 3.543048, 13.782592], [3.9807, 5.337323, 13.089037], [3.982366, 2.640374, 12.143829], [5.980312, 4.465747, 11.19996], [1.98857, 1.770077, 10.335254], [3.986627, 3.538941, 9.470548], [5.984573, 5.364313, 8.526679], [5.98624, 2.667364, 7.581471], [3.989672, 4.461639, 6.887916], [5.992276, 6.292481, 5.613782], [7.96579, 7.97898, 16.325213], [7.965403, 5.308927, 17.015453], [5.967222, 7.07277, 17.953382], [5.966197, 4.421212, 18.898987], [7.962267, 6.188509, 19.753048], [5.965131, -0.945848, 20.659217], [5.997873, 1.816178, 0.91746], [7.993943, 3.583476, 1.771521], [7.992918, 0.931918, 2.717126], [5.994737, 2.695761, 3.655055], [5.99435, 0.025707, 4.345295], [5.971263, 6.17674, 15.056726], [7.973867, 8.007582, 13.782592], [5.9773, 0.87279, 13.089037], [5.978966, 7.104908, 12.143829], [7.976912, 0.001213, 11.19996], [3.98517, 6.234611, 10.335254], [5.983227, 8.003474, 9.470548], [7.981173, 0.89978, 8.526679], [7.98284, 7.131898, 7.581471], [5.986272, -0.002894, 6.887916], [7.988876, 1.827947, 5.613782], [1.97599, 3.514447, 16.325213], [1.975603, 0.844393, 17.015453], [7.963822, 2.608236, 17.953382], [7.962797, -0.043322, 18.898987], [1.972467, 1.723976, 19.753048], [7.961731, 3.518686, 20.659217], [7.994473, 6.280712, 0.91746], [2.004143, 8.04801, 1.771521], [2.003118, 5.396451, 2.717126], [7.991337, 7.160294, 3.655055], [7.99095, 4.490241, 4.345295], [7.967863, 1.712207, 15.056726], [1.984067, 3.543048, 13.782592], [7.9739, 5.337323, 13.089037], [7.975566, 2.640374, 12.143829], [1.987112, 4.465747, 11.19996], [5.98177, 1.770077, 10.335254], [7.979827, 3.538941, 9.470548], [1.991373, 5.364313, 8.526679], [1.99304, 2.667364, 7.581471], [7.982872, 4.461639, 6.887916], [1.999076, 6.292481, 5.613782]]}}, {"cell": "Σ5(210) tilt boundary with one Ir", "site": "interstitial, 9 neighbours at 2.47–2.72 Å and the next at 3.32", "energy_from_the_grain_eV": -0.826, "k_mesh": [6, 6, 3], "energy_eV": -59501.79891500544, "stress_GPa": [[0.8021, -0.0058, -0.0308], [-0.0058, 0.5081, -0.0577], [-0.0308, -0.0577, -0.9526]], "total_site_moment_bohr_magnetons": 0.0, "start_made_by": "relaxation in the learned potential PET-OMat", "start_angstrom": {"symbols": ["Al", "Al", "Al", "Al", "Al", "Al", "Al", "Al", "Al", "Al", "Al", "Al", "Al", "Al", "Al", "Al", "Al", "Al", "Al", "Al", "Al", "Al", "Al", "Al", "Al", "Al", "Al", "Al", "Al", "Al", "Al", "Al", "Al", "Al", "Al", "Al", "Al", "Al", "Al", "Al", "Al", "Al", "Al", "Al", "Al", "Al", "Al", "Al", "Al", "Al", "Al", "Al", "Al", "Al", "Al", "Al", "Al", "Al", "Al", "Al", "Al", "Al", "Al", "Al", "Al", "Al", "Al", "Al", "Al", "Al", "Al", "Al", "Al", "Al", "Al", "Al", "Al", "Al", "Al", "Al", "Al", "Al", "Al", "Al", "Al", "Al", "Al", "Al", "Ir"], "cell": [[7.9864, 0.0, 0.0], [0.0, 8.929067, 0.0], [1.963323, -0.967316, 20.647925]], "positions": [[3.969678, 7.986818, 16.333772], [3.975867, 5.315571, 17.00966], [1.975479, 7.071751, 17.951259], [1.976719, 4.434525, 18.909886], [3.969226, 6.191896, 19.746815], [9.960803, -0.949856, 20.633586], [2.002028, 1.82975, 0.875861], [4.003896, 3.607572, 1.735859], [4.001621, 0.935619, 2.648061], [2.007551, 2.670422, 3.600486], [1.955438, 0.050404, 4.308601], [1.978032, 6.190303, 15.067925], [3.991557, 8.013301, 13.800298], [1.992381, 0.882733, 13.127269], [1.993678, 7.115489, 12.157762], [3.993704, 0.016806, 11.247112], [7.989116, 6.25077, 10.290415], [1.998956, 8.013304, 9.496201], [3.99907, 0.913301, 8.59899], [3.999127, 7.067141, 7.765368], [1.94525, 0.028611, 6.936981], [4.001619, 1.884972, 5.62129], [5.970813, 3.520047, 16.324608], [5.971787, 0.84835, 17.000602], [3.973104, 2.616583, 17.944116], [3.969566, -0.035514, 18.883813], [5.968127, 1.73699, 19.724811], [3.960845, 3.531859, 20.64917], [4.0041, 6.268988, 0.856738], [6.000918, 8.047851, 1.757806], [6.011464, 5.38432, 2.748174], [3.999454, 7.084387, 3.489599], [3.99927, 4.423098, 4.338807], [3.978831, 1.727229, 15.069724], [5.991906, 3.564319, 13.793249], [3.98836, 5.343042, 13.128226], [3.991518, 2.65661, 12.181192], [6.004211, 4.484027, 11.215185], [1.996305, 1.78784, 10.391844], [3.996926, 3.570038, 9.518295], [6.007675, 5.359002, 8.509758], [5.991903, 2.653953, 7.648536], [3.997538, 4.406897, 6.909636], [5.865351, 6.263117, 5.622745], [7.969685, 7.983413, 16.329362], [7.966072, 5.314897, 17.016084], [5.968881, 7.07557, 17.944772], [5.968525, 4.425714, 18.876132], [7.967761, 6.192023, 19.749443], [5.967833, -0.938187, 20.619982], [6.006263, 1.829536, 0.875664], [7.996981, 3.580621, 1.755382], [7.993895, 0.916875, 2.646389], [5.995104, 2.670125, 3.602207], [6.040122, 0.048359, 4.310202], [5.98042, 6.188825, 15.065333], [7.982643, 8.011898, 13.794055], [5.987762, 0.884056, 13.125081], [5.991374, 7.115448, 12.157325], [7.987257, 0.005073, 11.237336], [3.995534, 6.228787, 10.414001], [5.994912, 8.012936, 9.497008], [7.992373, 0.896184, 8.611438], [7.994191, 7.097879, 7.450389], [6.055962, 0.030226, 6.938438], [7.997378, 1.722637, 5.623029], [1.975741, 3.527819, 16.339559], [1.976302, 0.851771, 17.007367], [7.964802, 2.615975, 17.945979], [7.968529, -0.036749, 18.882258], [1.975242, 1.732758, 19.731395], [7.97525, 3.53175, 20.649754], [7.997087, 6.287732, 0.969425], [2.004684, 8.048383, 1.756156], [1.99204, 5.383795, 2.746684], [7.994556, 7.124666, 3.798529], [7.992839, 4.407511, 4.352896], [7.971988, 1.724627, 15.067631], [1.988903, 3.562136, 13.803894], [7.984246, 5.356141, 13.082], [7.987735, 2.647486, 12.178125], [1.984648, 4.482633, 11.219686], [5.995294, 1.788766, 10.391319], [7.991221, 3.539325, 9.499733], [1.990025, 5.359401, 8.514224], [2.007854, 2.651561, 7.649304], [7.995042, 4.380856, 6.895077], [2.133695, 6.261985, 5.622864], [4.000345, 8.25453, 5.63459]]}, "relaxed_by_dft_angstrom": {"symbols": ["Al", "Al", "Al", "Al", "Al", "Al", "Al", "Al", "Al", "Al", "Al", "Al", "Al", "Al", "Al", "Al", "Al", "Al", "Al", "Al", "Al", "Al", "Al", "Al", "Al", "Al", "Al", "Al", "Al", "Al", "Al", "Al", "Al", "Al", "Al", "Al", "Al", "Al", "Al", "Al", "Al", "Al", "Al", "Al", "Al", "Al", "Al", "Al", "Al", "Al", "Al", "Al", "Al", "Al", "Al", "Al", "Al", "Al", "Al", "Al", "Al", "Al", "Al", "Al", "Al", "Al", "Al", "Al", "Al", "Al", "Al", "Al", "Al", "Al", "Al", "Al", "Al", "Al", "Al", "Al", "Al", "Al", "Al", "Al", "Al", "Al", "Al", "Al", "Ir"], "cell": [[7.9864, 0.0, 0.0], [0.0, 8.929067, 0.0], [1.963323, -0.967316, 20.647925]], "positions": [[3.97505, 7.979882, 16.327648], [3.979345, 5.311584, 17.005936], [1.978725, 7.068541, 17.944352], [1.976014, 4.432766, 18.906379], [3.966587, 6.194059, 19.73813], [9.962449, -0.950679, 20.637771], [2.01023, 1.824012, 0.866945], [4.003952, 3.590057, 1.736105], [4.00356, 0.925247, 2.662602], [2.011795, 2.681103, 3.588436], [1.945912, 0.054131, 4.307352], [1.98271, 6.188444, 15.069372], [3.993799, 8.015755, 13.794031], [1.991392, 0.884749, 13.130918], [1.990673, 7.119722, 12.165315], [3.992992, 0.019416, 11.241531], [7.988028, 6.246187, 10.314996], [1.989672, 8.012112, 9.509932], [3.996232, 0.89017, 8.573887], [3.99563, 7.071706, 7.7882], [1.921636, 0.026132, 6.934808], [4.002972, 1.916381, 5.613027], [5.974027, 3.514187, 16.32256], [5.973583, 0.848084, 16.999458], [3.977102, 2.615964, 17.939498], [3.971051, -0.031453, 18.878142], [5.96848, 1.740467, 19.72184], [3.966273, 3.528598, 20.640406], [4.003749, 6.263387, 0.849334], [6.006492, 8.047973, 1.746858], [6.010824, 5.377581, 2.728053], [4.002608, 7.10054, 3.468409], [4.003303, 4.446808, 4.337323], [3.984106, 1.71907, 15.069286], [5.991961, 3.565945, 13.797248], [3.989427, 5.351519, 13.133233], [3.990574, 2.663716, 12.188714], [5.99733, 4.484783, 11.224906], [2.001438, 1.781367, 10.400104], [3.994444, 3.549351, 9.521987], [6.003377, 5.349274, 8.525615], [5.988365, 2.650764, 7.664863], [3.996648, 4.418612, 6.907266], [5.857066, 6.299245, 5.622479], [7.968417, 7.96925, 16.332542], [7.965478, 5.30865, 17.01604], [5.96924, 7.078605, 17.947589], [5.970241, 4.431241, 18.872055], [7.971428, 6.193571, 19.743887], [5.96765, -0.94149, 20.623162], [5.998118, 1.825049, 0.868166], [7.997013, 3.570301, 1.74353], [7.996107, 0.928528, 2.640886], [5.993471, 2.680589, 3.58969], [6.057051, 0.054349, 4.31131], [5.9827, 6.178005, 15.066981], [7.981756, 8.009831, 13.800391], [5.989385, 0.885328, 13.126862], [5.994035, 7.118279, 12.164385], [7.985771, 0.009163, 11.237028], [3.992926, 6.226932, 10.421974], [5.999257, 8.011794, 9.511081], [7.988296, 0.897662, 8.619755], [7.990636, 7.085082, 7.494667], [6.072854, 0.024933, 6.936692], [7.990345, 1.748738, 5.623081], [1.975685, 3.515433, 16.341676], [1.977686, 0.839355, 17.006], [7.963053, 2.613363, 17.94402], [7.968448, -0.034298, 18.879014], [1.975724, 1.72915, 19.723435], [7.970671, 3.528586, 20.641996], [7.997776, 6.283263, 0.946946], [2.001191, 8.048369, 1.743937], [1.996043, 5.378345, 2.727719], [7.993422, 7.12005, 3.75733], [7.99609, 4.414831, 4.351273], [7.97462, 1.709226, 15.066778], [1.989445, 3.565651, 13.810962], [7.98474, 5.354869, 13.084855], [7.987052, 2.644985, 12.189837], [1.988823, 4.48284, 11.227834], [5.986401, 1.781688, 10.400134], [7.988022, 3.527455, 9.51893], [1.987667, 5.348148, 8.525656], [2.003262, 2.651286, 7.665941], [7.989128, 4.377435, 6.898407], [2.142752, 6.297875, 5.622663], [3.998302, 8.282432, 5.635242]]}}, {"cell": "Σ5(210) tilt boundary with one Ir", "site": "in place of one Al, 0.5 Å from site 1, with like sites only 2.54 Å apart, 9 neighbours at 2.49–2.63 Å and the next at 3.67", "energy_from_the_grain_eV": -0.626, "k_mesh": [6, 6, 3], "energy_eV": -58961.18708310921, "stress_GPa": [[1.099, -0.0146, -0.0541], [-0.0146, 1.4604, -0.7752], [-0.0541, -0.7752, 0.6558]], "total_site_moment_bohr_magnetons": 0.0, "start_made_by": "relaxation in the learned potential PET-OMat", "start_angstrom": {"symbols": ["Al", "Al", "Al", "Al", "Al", "Al", "Al", "Al", "Al", "Al", "Al", "Al", "Ir", "Al", "Al", "Al", "Al", "Al", "Al", "Al", "Al", "Al", "Al", "Al", "Al", "Al", "Al", "Al", "Al", "Al", "Al", "Al", "Al", "Al", "Al", "Al", "Al", "Al", "Al", "Al", "Al", "Al", "Al", "Al", "Al", "Al", "Al", "Al", "Al", "Al", "Al", "Al", "Al", "Al", "Al", "Al", "Al", "Al", "Al", "Al", "Al", "Al", "Al", "Al", "Al", "Al", "Al", "Al", "Al", "Al", "Al", "Al", "Al", "Al", "Al", "Al", "Al", "Al", "Al", "Al", "Al", "Al", "Al", "Al", "Al", "Al", "Al", "Al"], "cell": [[7.9864, 0.0, 0.0], [0.0, 8.929067, 0.0], [1.963323, -0.967316, 20.647925]], "positions": [[3.978184, 8.306957, 15.998881], [3.973695, 5.541699, 16.997666], [2.033094, 7.289307, 17.835291], [1.971298, 4.594101, 18.889298], [3.971992, 6.3557, 19.716543], [9.963191, -0.813474, 20.604222], [2.007725, 1.916437, 0.862776], [4.002045, 3.664646, 1.7552], [3.998521, 0.994262, 2.698275], [2.002016, 2.736862, 3.630399], [1.996085, 0.067247, 4.351416], [2.008322, 6.366952, 15.014342], [3.976024, 7.460893, 13.671278], [2.341984, 0.528987, 13.788418], [1.97258, 6.926372, 12.183645], [3.980844, -0.204983, 11.409929], [7.976249, 6.063234, 10.361577], [2.041157, 7.848024, 9.533574], [3.986282, 0.740261, 8.568389], [3.989027, 6.999538, 7.577028], [1.994868, -0.124202, 6.906784], [3.993999, 1.769064, 5.623989], [5.99896, 3.8232, 16.298056], [5.962167, 1.053289, 16.904761], [3.972753, 2.82802, 17.955273], [3.973271, 0.123428, 18.782803], [5.971251, 1.865607, 19.701562], [3.972077, 3.646999, 20.657918], [4.005725, 6.39513, 0.897577], [5.997485, 8.141851, 1.752065], [5.994846, 5.461824, 2.699723], [3.998443, 7.20472, 3.650943], [3.997745, 4.522458, 4.350077], [3.973127, 2.279156, 15.257831], [6.038153, 3.348705, 13.774291], [3.976999, 5.033979, 13.086508], [3.980982, 2.396698, 12.21118], [5.989628, 4.268824, 11.231786], [2.01692, 1.576623, 10.426851], [3.98573, 3.35314, 9.493007], [5.99344, 5.218854, 8.536882], [5.99265, 2.534227, 7.599601], [3.988694, 4.327396, 6.898716], [5.998457, 6.255726, 5.607215], [7.969863, 8.132285, 16.253031], [7.967143, 5.522009, 17.015947], [5.91562, 7.288731, 17.83701], [5.974194, 4.594442, 18.891676], [7.965095, 6.36424, 19.707393], [5.965666, -0.812873, 20.605646], [5.999468, 1.921414, 0.882741], [7.996248, 3.66599, 1.749969], [7.994024, 0.994906, 2.690596], [5.993592, 2.737065, 3.634524], [5.995179, 0.066114, 4.352297], [5.938117, 6.36023, 15.013882], [7.969077, 8.049438, 13.706898], [5.607165, 0.53022, 13.788434], [5.983599, 6.924787, 12.185421], [7.976589, -0.164697, 11.184368], [3.983093, 6.018, 10.322756], [5.929421, 7.847572, 9.535359], [7.980767, 0.760445, 8.542192], [7.981528, 7.01864, 7.619039], [5.982352, -0.124251, 6.908432], [7.987554, 1.798809, 5.593251], [1.950852, 3.825138, 16.292412], [1.989568, 1.053504, 16.901949], [7.968262, 2.773792, 17.899853], [7.966777, 0.109306, 18.820514], [1.973829, 1.865332, 19.701234], [7.963829, 3.640689, 20.633012], [7.993984, 6.394978, 0.894069], [2.007084, 8.140611, 1.751849], [2.005072, 5.465084, 2.708533], [7.990682, 7.205279, 3.638219], [7.987966, 4.524429, 4.340782], [7.967134, 1.78727, 15.038778], [1.916366, 3.344521, 13.769511], [7.973184, 5.275414, 13.202238], [7.971272, 2.396023, 12.168081], [1.975396, 4.269509, 11.229469], [5.950199, 1.576298, 10.424488], [7.978831, 3.385317, 9.483461], [1.97985, 5.219699, 8.535566], [1.984957, 2.534777, 7.600168], [7.981309, 4.352997, 6.889223], [1.990043, 6.25406, 5.609645]]}, "relaxed_by_dft_angstrom": {"symbols": ["Al", "Al", "Al", "Al", "Al", "Al", "Al", "Al", "Al", "Al", "Al", "Al", "Ir", "Al", "Al", "Al", "Al", "Al", "Al", "Al", "Al", "Al", "Al", "Al", "Al", "Al", "Al", "Al", "Al", "Al", "Al", "Al", "Al", "Al", "Al", "Al", "Al", "Al", "Al", "Al", "Al", "Al", "Al", "Al", "Al", "Al", "Al", "Al", "Al", "Al", "Al", "Al", "Al", "Al", "Al", "Al", "Al", "Al", "Al", "Al", "Al", "Al", "Al", "Al", "Al", "Al", "Al", "Al", "Al", "Al", "Al", "Al", "Al", "Al", "Al", "Al", "Al", "Al", "Al", "Al", "Al", "Al", "Al", "Al", "Al", "Al", "Al", "Al"], "cell": [[7.9864, 0.0, 0.0], [0.0, 8.929067, 0.0], [1.963323, -0.967316, 20.647925]], "positions": [[3.976408, 8.295634, 16.018145], [3.972935, 5.531684, 17.037338], [2.022752, 7.291099, 17.864629], [1.967127, 4.601408, 18.892836], [3.972462, 6.363307, 19.73199], [9.962237, -0.801741, 20.618361], [2.007841, 1.933769, 0.87613], [4.003064, 3.687155, 1.755977], [3.998622, 1.026591, 2.699351], [1.999878, 2.769853, 3.635551], [2.001199, 0.100067, 4.345114], [2.024435, 6.34676, 15.021392], [3.977845, 7.477379, 13.66859], [2.297394, 0.518741, 13.728676], [1.981033, 6.920047, 12.166004], [3.981198, -0.213107, 11.37567], [7.975689, 6.057241, 10.351987], [2.024317, 7.829527, 9.523163], [3.984745, 0.716444, 8.56197], [3.987256, 6.975423, 7.577051], [1.989311, -0.139968, 6.900637], [3.992989, 1.762895, 5.62145], [5.991372, 3.813585, 16.286909], [5.964085, 1.056044, 16.932381], [3.972014, 2.836419, 17.959395], [3.971792, 0.137483, 18.796466], [5.970153, 1.878756, 19.710035], [3.971927, 3.661938, 20.656585], [4.008378, 6.409913, 0.902532], [5.996346, 8.162269, 1.759845], [5.997447, 5.49084, 2.698436], [4.002388, 7.237745, 3.655401], [3.997965, 4.561663, 4.336595], [3.977186, 2.192344, 15.253831], [6.02109, 3.325579, 13.762141], [3.978819, 5.056335, 13.043187], [3.981344, 2.401427, 12.196474], [5.99018, 4.275044, 11.214276], [2.010228, 1.566264, 10.42063], [3.984368, 3.341446, 9.488428], [5.985355, 5.192494, 8.521109], [5.990198, 2.506034, 7.617931], [3.984417, 4.289295, 6.880477], [5.998156, 6.266558, 5.613844], [7.967226, 8.140219, 16.25725], [7.966391, 5.524113, 17.027507], [5.922881, 7.292069, 17.866338], [5.976768, 4.603095, 18.89237], [7.963583, 6.368453, 19.719296], [5.965701, -0.800176, 20.618017], [5.998483, 1.938436, 0.887036], [7.995123, 3.6881, 1.751088], [7.996231, 1.022051, 2.69135], [5.998634, 2.775489, 3.640237], [5.99637, 0.104816, 4.347227], [5.928865, 6.346824, 15.022497], [7.970952, 7.9567, 13.719839], [5.658524, 0.519679, 13.723659], [5.978192, 6.918299, 12.167749], [7.974253, -0.165552, 11.219905], [3.983255, 6.013638, 10.306492], [5.942455, 7.829638, 9.524178], [7.979644, 0.728809, 8.563357], [7.9813, 6.993781, 7.625889], [5.984806, -0.141753, 6.903324], [7.988778, 1.799935, 5.604834], [1.955735, 3.812307, 16.284075], [1.985791, 1.055713, 16.928341], [7.967513, 2.781654, 17.902422], [7.967247, 0.11748, 18.834857], [1.973354, 1.877823, 19.713619], [7.963011, 3.657705, 20.634915], [7.99065, 6.410095, 0.902161], [2.008004, 8.159956, 1.757262], [2.003914, 5.494412, 2.703919], [7.989269, 7.240138, 3.650239], [7.992579, 4.564733, 4.336472], [7.969791, 1.770211, 15.048615], [1.93659, 3.324638, 13.760583], [7.97268, 5.240623, 13.170548], [7.972907, 2.406353, 12.163663], [1.974019, 4.275577, 11.213229], [5.954654, 1.565977, 10.419252], [7.977036, 3.367191, 9.482526], [1.984785, 5.192353, 8.522889], [1.98484, 2.504392, 7.621747], [7.981673, 4.326421, 6.882682], [1.990088, 6.263188, 5.615088]]}}, {"cell": "Σ5(210) tilt boundary with one Ir", "site": "in place of one Al, 0.5 Å from site 1, with like sites only 2.54 Å apart, 9 neighbours at 2.49–2.63 Å and the next at 3.67", "energy_from_the_grain_eV": -0.621, "k_mesh": [6, 6, 3], "energy_eV": -58961.18801341499, "stress_GPa": [[1.2546, -0.0048, -0.0458], [-0.0048, 1.4191, 0.6052], [-0.0458, 0.6052, 0.5708]], "total_site_moment_bohr_magnetons": 0.0, "start_made_by": "relaxation in the learned potential PET-OMat", "start_angstrom": {"symbols": ["Al", "Al", "Al", "Al", "Al", "Al", "Al", "Al", "Al", "Al", "Al", "Al", "Al", "Al", "Al", "Al", "Al", "Al", "Al", "Al", "Al", "Al", "Al", "Al", "Al", "Al", "Al", "Al", "Al", "Al", "Al", "Al", "Al", "Al", "Al", "Al", "Al", "Al", "Al", "Al", "Al", "Al", "Al", "Al", "Al", "Al", "Al", "Al", "Al", "Al", "Al", "Al", "Al", "Al", "Ir", "Al", "Al", "Al", "Al", "Al", "Al", "Al", "Al", "Al", "Al", "Al", "Al", "Al", "Al", "Al", "Al", "Al", "Al", "Al", "Al", "Al", "Al", "Al", "Al", "Al", "Al", "Al", "Al", "Al", "Al", "Al", "Al", "Al"], "cell": [[7.9864, 0.0, 0.0], [0.0, 8.929067, 0.0], [1.963323, -0.967316, 20.647925]], "positions": [[3.969957, 8.052847, 16.319828], [3.970169, 5.391247, 17.017037], [1.973668, 7.185777, 17.979413], [1.977704, 4.553329, 18.918483], [3.967608, 6.327996, 19.769916], [9.912639, -0.784648, 20.734544], [2.002022, 1.987717, 0.949297], [3.99074, 3.776315, 1.80146], [3.985738, 1.110306, 2.762885], [1.997204, 2.74692, 3.787294], [1.996573, -0.034042, 4.275335], [1.974009, 6.176008, 15.038797], [3.989393, 7.92445, 13.763487], [1.986616, 0.778444, 13.056751], [1.989773, 6.994834, 12.114176], [3.988005, -0.136312, 11.145782], [7.9841, 6.093371, 10.277821], [1.994123, 7.850866, 9.392787], [4.047252, 0.687364, 8.416183], [4.006166, 6.926798, 7.470841], [1.998517, -0.156993, 6.820382], [4.022612, 1.618718, 5.578941], [5.974087, 3.593697, 16.326644], [5.966961, 0.928074, 17.025421], [3.967646, 2.712165, 17.959754], [3.96878, 0.064115, 18.931747], [5.951237, 1.867494, 19.764973], [3.966126, 3.670554, 20.67661], [4.030468, 6.472185, 0.99417], [5.992705, 8.247053, 1.97141], [5.990889, 5.629518, 2.778157], [4.355372, 7.483051, 4.347345], [3.928926, 4.678784, 4.330894], [3.974639, 1.70392, 15.035216], [5.981113, 3.455514, 13.776724], [3.987647, 5.251641, 13.062892], [3.982007, 2.525004, 12.118756], [5.983192, 4.337825, 11.19531], [1.991973, 1.598201, 10.28672], [3.983947, 3.369219, 9.45574], [5.98803, 5.14635, 8.524804], [5.988172, 2.443687, 7.56383], [3.965312, 4.153851, 6.846913], [5.989307, 5.720215, 5.817599], [7.963217, 8.049656, 16.315577], [7.964479, 5.400676, 17.046568], [5.963771, 7.185136, 17.977829], [5.959865, 4.553311, 18.919887], [7.961341, 6.342249, 19.790105], [6.00798, -0.78372, 20.732585], [5.995972, 2.028221, 0.899979], [7.999951, 3.776609, 1.803401], [7.996325, 1.10807, 2.763539], [5.992352, 2.984324, 3.662317], [5.988007, 0.549951, 4.237467], [5.976716, 6.172969, 15.039623], [7.968969, 7.924172, 13.759682], [5.979414, 0.782246, 13.049789], [5.981129, 7.003617, 12.083074], [7.979977, -0.137109, 11.144272], [3.98668, 6.093131, 10.279443], [5.987503, 7.840104, 9.354695], [7.929612, 0.686015, 8.415041], [7.97404, 6.926444, 7.468923], [5.989856, -0.320325, 6.562538], [7.958379, 1.618974, 5.580647], [1.966071, 3.593719, 16.321062], [1.975017, 0.927519, 17.023513], [7.962808, 2.719201, 17.976638], [7.962058, 0.080351, 18.900596], [1.984175, 1.866753, 19.765514], [7.96095, 3.700063, 20.679428], [7.959921, 6.473447, 0.997511], [2.004283, 8.214642, 1.756442], [1.999597, 5.642586, 2.742106], [7.623112, 7.485552, 4.353405], [8.049101, 4.68487, 4.332817], [7.969357, 1.700206, 15.033483], [1.984319, 3.464324, 13.768362], [7.971443, 5.252033, 13.057056], [7.981498, 2.523365, 12.117149], [1.99085, 4.343154, 11.170919], [5.984728, 1.608651, 10.295231], [7.98955, 3.368298, 9.455658], [1.994419, 5.198456, 8.466316], [1.995521, 2.456232, 7.574811], [8.012744, 4.152884, 6.847666], [2.000309, 6.210827, 5.601654]]}, "relaxed_by_dft_angstrom": {"symbols": ["Al", "Al", "Al", "Al", "Al", "Al", "Al", "Al", "Al", "Al", "Al", "Al", "Al", "Al", "Al", "Al", "Al", "Al", "Al", "Al", "Al", "Al", "Al", "Al", "Al", "Al", "Al", "Al", "Al", "Al", "Al", "Al", "Al", "Al", "Al", "Al", "Al", "Al", "Al", "Al", "Al", "Al", "Al", "Al", "Al", "Al", "Al", "Al", "Al", "Al", "Al", "Al", "Al", "Al", "Ir", "Al", "Al", "Al", "Al", "Al", "Al", "Al", "Al", "Al", "Al", "Al", "Al", "Al", "Al", "Al", "Al", "Al", "Al", "Al", "Al", "Al", "Al", "Al", "Al", "Al", "Al", "Al", "Al", "Al", "Al", "Al", "Al", "Al"], "cell": [[7.9864, 0.0, 0.0], [0.0, 8.929067, 0.0], [1.963323, -0.967316, 20.647925]], "positions": [[3.971232, 8.076196, 16.303947], [3.97026, 5.418353, 17.033081], [1.978749, 7.211768, 17.974562], [1.973079, 4.5769, 18.920278], [3.966826, 6.349315, 19.794156], [9.927815, -0.784437, 20.716141], [2.003685, 1.972743, 0.930164], [3.989902, 3.749619, 1.788895], [3.998711, 1.098479, 2.735], [2.000774, 2.781993, 3.736701], [1.999428, 0.081586, 4.293118], [1.977685, 6.183642, 15.044447], [3.990789, 7.893445, 13.753503], [1.986134, 0.756057, 13.070485], [1.987558, 6.978648, 12.112215], [3.987112, -0.15138, 11.150475], [7.982289, 6.076803, 10.29588], [1.990947, 7.842246, 9.408604], [4.03594, 0.679289, 8.443762], [3.99654, 6.915338, 7.511941], [1.992695, -0.169991, 6.823872], [4.036707, 1.637834, 5.593281], [5.96604, 3.624737, 16.318527], [5.960643, 0.953124, 17.020796], [3.968571, 2.738527, 17.961053], [3.969947, 0.083196, 18.918341], [5.958041, 1.880808, 19.752623], [3.966034, 3.671814, 20.674498], [4.025474, 6.464623, 0.996421], [5.995655, 8.233187, 1.940554], [5.994184, 5.605679, 2.770532], [4.305826, 7.485113, 4.27173], [3.950419, 4.691516, 4.327799], [3.972554, 1.710932, 15.035935], [5.980215, 3.432699, 13.774149], [3.989136, 5.230697, 13.065696], [3.980187, 2.501394, 12.128342], [5.98235, 4.3209, 11.198937], [1.990177, 1.592132, 10.304978], [3.982657, 3.356912, 9.463816], [5.985572, 5.129183, 8.528102], [5.985997, 2.438334, 7.608058], [3.969947, 4.157098, 6.843562], [5.989123, 5.806111, 5.819943], [7.962328, 8.075362, 16.312147], [7.964607, 5.428785, 17.043153], [5.959129, 7.20888, 17.974864], [5.96361, 4.577289, 18.923809], [7.96173, 6.351034, 19.789824], [5.993615, -0.784888, 20.714859], [5.995977, 2.012305, 0.883489], [8.002602, 3.749811, 1.790345], [7.98985, 1.098653, 2.736111], [5.995, 2.95178, 3.617692], [5.992705, 0.52142, 4.238955], [5.97797, 6.176307, 15.038631], [7.971506, 7.899707, 13.757704], [5.981848, 0.763327, 13.054453], [5.983313, 6.985463, 12.098078], [7.978975, -0.151227, 11.151702], [3.985174, 6.074819, 10.295405], [5.985066, 7.820685, 9.373319], [7.932868, 0.678715, 8.444947], [7.977465, 6.913753, 7.5108], [5.986524, -0.326099, 6.582469], [7.943467, 1.63577, 5.595891], [1.973547, 3.628496, 16.314482], [1.98031, 0.951982, 17.019252], [7.962527, 2.753511, 17.957128], [7.960209, 0.102679, 18.891456], [1.977897, 1.879147, 19.750325], [7.961337, 3.693113, 20.677591], [7.966568, 6.465249, 0.99845], [2.002414, 8.192034, 1.800115], [2.002595, 5.607422, 2.734021], [7.677457, 7.486062, 4.275224], [8.036925, 4.693707, 4.326258], [7.975877, 1.70519, 15.033852], [1.986354, 3.438607, 13.764979], [7.972167, 5.2332, 13.068142], [7.983168, 2.506624, 12.125926], [1.989388, 4.323693, 11.171963], [5.983778, 1.596234, 10.317252], [7.985685, 3.355342, 9.463611], [1.991257, 5.185367, 8.471902], [1.991766, 2.447038, 7.605142], [8.002345, 4.154616, 6.840382], [1.997984, 6.231155, 5.61239]]}}, {"cell": "clean Σ9(221) tilt boundary", "dft_version": "0.2.0", "k_mesh": [6, 6, 2], "energy_eV": -51873.95274300951, "stress_GPa": [[0.6653, -0.0, -0.0], [-0.0, 0.4298, -0.0756], [-0.0, -0.0756, -0.1205]], "total_site_moment_bohr_magnetons": 0.0, "start_made_by": "relaxation in the learned potential PET-OMat", "start_angstrom": {"symbols": ["Al", "Al", "Al", "Al", "Al", "Al", "Al", "Al", "Al", "Al", "Al", "Al", "Al", "Al", "Al", "Al", "Al", "Al", "Al", "Al", "Al", "Al", "Al", "Al", "Al", "Al", "Al", "Al", "Al", "Al", "Al", "Al", "Al", "Al", "Al", "Al", "Al", "Al", "Al", "Al", "Al", "Al", "Al", "Al", "Al", "Al", "Al", "Al", "Al", "Al", "Al", "Al", "Al", "Al", "Al", "Al", "Al", "Al", "Al", "Al", "Al", "Al", "Al", "Al", "Al", "Al", "Al", "Al", "Al", "Al", "Al", "Al", "Al", "Al", "Al", "Al", "Al", "Al", "Al", "Al", "Al", "Al", "Al", "Al", "Al", "Al", "Al", "Al", "Al", "Al", "Al", "Al", "Al", "Al", "Al", "Al"], "cell": [[8.470856, 0.0, 0.0], [0.0, 8.470856, 0.0], [-0.0, -1.976533, 22.169873]], "positions": [[0.696981, 6.234235, 17.330133], [2.10879, 0.186205, 16.924385], [0.696981, 1.96728, 18.621892], [2.10879, 4.391044, 18.980704], [0.696981, -1.683618, 19.920353], [2.10879, 0.587889, 20.543976], [0.696981, 2.988031, 21.191383], [2.10879, 5.304702, 21.759375], [0.696981, 1.185464, 0.437215], [2.10879, 3.502134, 1.005208], [0.696981, 5.902277, 1.652615], [2.10879, 8.173784, 2.276238], [0.696981, 2.099122, 3.215887], [2.10879, 4.522885, 3.574698], [0.696981, 6.30396, 5.272205], [2.10879, 0.255931, 4.866457], [0.696981, 2.575184, 16.034259], [2.10879, 4.859469, 15.412936], [0.696981, -1.197228, 14.764753], [2.10879, 1.113983, 14.130154], [0.696981, 3.473735, 13.374828], [2.10879, 5.840253, 12.779496], [0.696981, -0.286709, 12.099228], [2.10879, 2.048191, 11.437266], [0.696981, 4.441974, 10.759324], [2.10879, 6.776875, 10.097363], [0.696981, 0.649913, 9.417095], [2.10879, 3.016431, 8.821762], [0.696981, 5.376183, 8.066436], [2.10879, 7.687393, 7.431838], [0.696981, 1.630697, 6.783655], [2.10879, 3.914982, 6.162332], [3.5206, 6.234235, 17.330133], [4.932409, 0.186205, 16.924385], [3.5206, 1.96728, 18.621892], [4.932409, 4.391044, 18.980704], [3.5206, -1.683618, 19.920353], [4.932409, 0.587889, 20.543976], [3.5206, 2.988031, 21.191383], [4.932409, 5.304702, 21.759375], [3.5206, 1.185464, 0.437215], [4.932409, 3.502134, 1.005208], [3.5206, 5.902277, 1.652615], [4.932409, 8.173784, 2.276238], [3.5206, 2.099122, 3.215887], [4.932409, 4.522885, 3.574698], [3.5206, 6.30396, 5.272205], [4.932409, 0.255931, 4.866457], [3.5206, 2.575184, 16.034259], [4.932409, 4.859469, 15.412936], [3.5206, -1.197228, 14.764753], [4.932409, 1.113983, 14.130154], [3.5206, 3.473735, 13.374828], [4.932409, 5.840253, 12.779496], [3.5206, -0.286709, 12.099228], [4.932409, 2.048191, 11.437266], [3.5206, 4.441974, 10.759324], [4.932409, 6.776875, 10.097363], [3.5206, 0.649913, 9.417095], [4.932409, 3.016431, 8.821762], [3.5206, 5.376183, 8.066436], [4.932409, 7.687393, 7.431838], [3.5206, 1.630697, 6.783655], [4.932409, 3.914982, 6.162332], [6.344218, 6.234235, 17.330133], [7.756028, 0.186205, 16.924385], [6.344218, 1.96728, 18.621892], [7.756028, 4.391044, 18.980704], [6.344218, -1.683618, 19.920353], [7.756028, 0.587889, 20.543976], [6.344218, 2.988031, 21.191383], [7.756028, 5.304702, 21.759375], [6.344218, 1.185464, 0.437215], [7.756028, 3.502134, 1.005208], [6.344218, 5.902277, 1.652615], [7.756028, 8.173784, 2.276238], [6.344218, 2.099122, 3.215887], [7.756028, 4.522885, 3.574698], [6.344218, 6.30396, 5.272205], [7.756028, 0.255931, 4.866457], [6.344218, 2.575184, 16.034259], [7.756028, 4.859469, 15.412936], [6.344218, -1.197228, 14.764753], [7.756028, 1.113983, 14.130154], [6.344218, 3.473735, 13.374828], [7.756028, 5.840253, 12.779496], [6.344218, -0.286709, 12.099228], [7.756028, 2.048191, 11.437266], [6.344218, 4.441974, 10.759324], [7.756028, 6.776875, 10.097363], [6.344218, 0.649913, 9.417095], [7.756028, 3.016431, 8.821762], [6.344218, 5.376183, 8.066436], [7.756028, 7.687393, 7.431838], [6.344218, 1.630697, 6.783655], [7.756028, 3.914982, 6.162332]]}, "relaxed_by_dft_angstrom": {"symbols": ["Al", "Al", "Al", "Al", "Al", "Al", "Al", "Al", "Al", "Al", "Al", "Al", "Al", "Al", "Al", "Al", "Al", "Al", "Al", "Al", "Al", "Al", "Al", "Al", "Al", "Al", "Al", "Al", "Al", "Al", "Al", "Al", "Al", "Al", "Al", "Al", "Al", "Al", "Al", "Al", "Al", "Al", "Al", "Al", "Al", "Al", "Al", "Al", "Al", "Al", "Al", "Al", "Al", "Al", "Al", "Al", "Al", "Al", "Al", "Al", "Al", "Al", "Al", "Al", "Al", "Al", "Al", "Al", "Al", "Al", "Al", "Al", "Al", "Al", "Al", "Al", "Al", "Al", "Al", "Al", "Al", "Al", "Al", "Al", "Al", "Al", "Al", "Al", "Al", "Al", "Al", "Al", "Al", "Al", "Al", "Al"], "cell": [[8.470856, 0.0, 0.0], [0.0, 8.470856, 0.0], [0.0, -1.976533, 22.169873]], "positions": [[0.696981, 6.229001, 17.336479], [2.10879, 0.177222, 16.872557], [0.696981, 1.940327, 18.605692], [2.10879, 4.371226, 19.00581], [0.696981, -1.684727, 19.921226], [2.10879, 0.599334, 20.554629], [0.696981, 2.985345, 21.175423], [2.10879, 5.308832, 21.767718], [0.696981, 1.181334, 0.428872], [2.10879, 3.50482, 1.021167], [0.696981, 5.890831, 1.641961], [2.10879, 8.174893, 2.275364], [0.696981, 2.118939, 3.190781], [2.10879, 4.549839, 3.590899], [0.696981, 6.312944, 5.324033], [2.10879, 0.261165, 4.860111], [0.696981, 2.576846, 16.02574], [2.10879, 4.871409, 15.406802], [0.696981, -1.206397, 14.759712], [2.10879, 1.113511, 14.11714], [0.696981, 3.477314, 13.383515], [2.10879, 5.834682, 12.773413], [0.696981, -0.284554, 12.097152], [2.10879, 2.055143, 11.438552], [0.696981, 4.435023, 10.758039], [2.10879, 6.774719, 10.099438], [0.696981, 0.655483, 9.423177], [2.10879, 3.012851, 8.813076], [0.696981, 5.376655, 8.079451], [2.10879, 7.696562, 7.436878], [0.696981, 1.618757, 6.789789], [2.10879, 3.913319, 6.170851], [3.5206, 6.229001, 17.336479], [4.932409, 0.177222, 16.872557], [3.5206, 1.940327, 18.605692], [4.932409, 4.371226, 19.00581], [3.5206, -1.684727, 19.921226], [4.932409, 0.599334, 20.554629], [3.5206, 2.985345, 21.175423], [4.932409, 5.308832, 21.767718], [3.5206, 1.181334, 0.428872], [4.932409, 3.50482, 1.021167], [3.5206, 5.890831, 1.641961], [4.932409, 8.174893, 2.275364], [3.5206, 2.118939, 3.190781], [4.932409, 4.549839, 3.590899], [3.5206, 6.312944, 5.324033], [4.932409, 0.261165, 4.860111], [3.5206, 2.576846, 16.02574], [4.932409, 4.871409, 15.406802], [3.5206, -1.206397, 14.759712], [4.932409, 1.113511, 14.11714], [3.5206, 3.477314, 13.383515], [4.932409, 5.834682, 12.773413], [3.5206, -0.284554, 12.097152], [4.932409, 2.055143, 11.438552], [3.5206, 4.435023, 10.758039], [4.932409, 6.774719, 10.099438], [3.5206, 0.655483, 9.423177], [4.932409, 3.012851, 8.813076], [3.5206, 5.376655, 8.079451], [4.932409, 7.696562, 7.436878], [3.5206, 1.618757, 6.789789], [4.932409, 3.913319, 6.170851], [6.344218, 6.229001, 17.336479], [7.756028, 0.177222, 16.872557], [6.344218, 1.940327, 18.605692], [7.756028, 4.371226, 19.00581], [6.344218, -1.684727, 19.921226], [7.756028, 0.599334, 20.554629], [6.344218, 2.985345, 21.175423], [7.756028, 5.308832, 21.767718], [6.344218, 1.181334, 0.428872], [7.756028, 3.50482, 1.021167], [6.344218, 5.890831, 1.641961], [7.756028, 8.174893, 2.275364], [6.344218, 2.118939, 3.190781], [7.756028, 4.549839, 3.590899], [6.344218, 6.312944, 5.324033], [7.756028, 0.261165, 4.860111], [6.344218, 2.576846, 16.02574], [7.756028, 4.871409, 15.406802], [6.344218, -1.206397, 14.759712], [7.756028, 1.113511, 14.11714], [6.344218, 3.477314, 13.383515], [7.756028, 5.834682, 12.773413], [6.344218, -0.284554, 12.097152], [7.756028, 2.055143, 11.438552], [6.344218, 4.435023, 10.758039], [7.756028, 6.774719, 10.099438], [6.344218, 0.655483, 9.423177], [7.756028, 3.012851, 8.813076], [6.344218, 5.376655, 8.079451], [7.756028, 7.696562, 7.436878], [6.344218, 1.618757, 6.789789], [7.756028, 3.913319, 6.170851]]}}, {"cell": "Σ9(221) tilt boundary with one Ir", "site": "in place of one Al, with the grains slid, 10 neighbours at 2.53–2.75 Å and the next at 3.93", "energy_from_the_grain_eV": -0.481, "k_mesh": [6, 6, 2], "energy_eV": -63284.806017430776, "stress_GPa": [[1.2081, -0.0, -0.0], [-0.0, 0.7875, -0.3203], [-0.0, -0.3203, 0.5952]], "total_site_moment_bohr_magnetons": 0.0, "start_made_by": "relaxation in the learned potential PET-OMat", "start_angstrom": {"symbols": ["Al", "Al", "Al", "Al", "Al", "Al", "Al", "Al", "Al", "Al", "Al", "Al", "Al", "Al", "Al", "Al", "Al", "Al", "Al", "Al", "Al", "Al", "Al", "Al", "Al", "Al", "Al", "Al", "Al", "Al", "Al", "Ir", "Al", "Al", "Al", "Al", "Al", "Al", "Al", "Al", "Al", "Al", "Al", "Al", "Al", "Al", "Al", "Al", "Al", "Al", "Al", "Al", "Al", "Al", "Al", "Al", "Al", "Al", "Al", "Al", "Al", "Al", "Al", "Al", "Al", "Al", "Al", "Al", "Al", "Al", "Al", "Al", "Al", "Al", "Al", "Al", "Al", "Al", "Al", "Al", "Al", "Al", "Al", "Al", "Al", "Al", "Al", "Al", "Al", "Al", "Al", "Al", "Al", "Al", "Al", "Al"], "cell": [[8.470856, 0.0, 0.0], [0.0, 8.470856, 0.0], [0.0, -1.976533, 22.169873]], "positions": [[0.697509, 6.754299, 17.477715], [2.109734, 0.552258, 16.751607], [0.698997, 1.877018, 18.730734], [2.109734, 4.300037, 18.282055], [0.704051, -2.492595, 20.039805], [2.109734, -0.034009, 20.365411], [0.703265, 2.290732, 21.365266], [2.109734, 4.56962, 22.012069], [0.705831, 0.480751, 0.425204], [2.109734, 2.798364, 1.070309], [0.715506, 5.11753, 1.953412], [2.109734, 7.473532, 2.458782], [0.696128, 1.441974, 3.054138], [2.109734, 3.65249, 3.951478], [0.746694, 6.101631, 4.773713], [2.109734, 0.073907, 4.968444], [0.698741, 2.965081, 16.127946], [2.109734, 5.316611, 15.520875], [0.702816, -0.83249, 14.758594], [2.109734, 1.550837, 14.134553], [0.699665, 3.924228, 13.486402], [2.109734, 6.224667, 12.765639], [0.703494, 0.162368, 12.123493], [2.109734, 2.535235, 11.487726], [0.704772, 4.84326, 10.701151], [2.109734, 7.226842, 10.139748], [0.691517, 1.193046, 9.464734], [2.109734, 3.434338, 8.677698], [0.740078, 5.876752, 8.039905], [2.109734, 8.309882, 7.592067], [0.735103, 2.085606, 6.42264], [2.109734, 4.439498, 6.33384], [3.52196, 6.754299, 17.477715], [4.931458, 0.550043, 16.75014], [3.520472, 1.877018, 18.730734], [4.932294, 4.300828, 18.284808], [3.515418, -2.492595, 20.039805], [4.93179, -0.040463, 20.340256], [3.516204, 2.290732, 21.365266], [4.924206, 4.574819, 21.97554], [3.513638, 0.480751, 0.425204], [4.933131, 2.789647, 1.030487], [3.503963, 5.11753, 1.953412], [4.91981, 7.481257, 2.409574], [3.523341, 1.441974, 3.054138], [4.969081, 3.673642, 3.727608], [3.472775, 6.101631, 4.773713], [4.930026, 0.027529, 4.977648], [3.520728, 2.965081, 16.127946], [4.932052, 5.31441, 15.520922], [3.516652, -0.83249, 14.758594], [4.931418, 1.547128, 14.141073], [3.519804, 3.924228, 13.486402], [4.925553, 6.233967, 12.799345], [3.515975, 0.162368, 12.123493], [4.933376, 2.532071, 11.499102], [3.514697, 4.84326, 10.701151], [4.924866, 7.212498, 10.188415], [3.527951, 1.193046, 9.464734], [4.963377, 3.413077, 8.793199], [3.479391, 5.876752, 8.039905], [4.917975, 8.183618, 7.588768], [3.484366, 2.085606, 6.42264], [4.879534, 4.375421, 6.272269], [6.345162, 6.753817, 17.477008], [7.758866, 0.550043, 16.75014], [6.345162, 1.876906, 18.720101], [7.758031, 4.300828, 18.284808], [6.345162, -2.492213, 20.040369], [7.758534, -0.040463, 20.340256], [6.345162, 2.292397, 21.338508], [7.766119, 4.574819, 21.97554], [6.345162, 0.474038, 0.420973], [7.757194, 2.789647, 1.030487], [6.345162, 5.154539, 1.84261], [7.770514, 7.481257, 2.409574], [6.345162, 1.398287, 3.03989], [7.721244, 3.673642, 3.727608], [6.345162, 6.073159, 4.628532], [7.760299, 0.027529, 4.977648], [6.345162, 2.965203, 16.128506], [7.758272, 5.31441, 15.520922], [6.345162, -0.832522, 14.76053], [7.758907, 1.547128, 14.141073], [6.345162, 3.923037, 13.494596], [7.764772, 6.233967, 12.799345], [6.345162, 0.163353, 12.129816], [7.756949, 2.532071, 11.499102], [6.345162, 4.865069, 10.775968], [7.765459, 7.212498, 10.188415], [6.345162, 1.126912, 9.468346], [7.726948, 3.413077, 8.793199], [6.345162, 5.830902, 8.106621], [7.77235, 8.183618, 7.588768], [6.345162, 1.987612, 6.532506], [7.810791, 4.375421, 6.272269]]}, "relaxed_by_dft_angstrom": {"symbols": ["Al", "Al", "Al", "Al", "Al", "Al", "Al", "Al", "Al", "Al", "Al", "Al", "Al", "Al", "Al", "Al", "Al", "Al", "Al", "Al", "Al", "Al", "Al", "Al", "Al", "Al", "Al", "Al", "Al", "Al", "Al", "Ir", "Al", "Al", "Al", "Al", "Al", "Al", "Al", "Al", "Al", "Al", "Al", "Al", "Al", "Al", "Al", "Al", "Al", "Al", "Al", "Al", "Al", "Al", "Al", "Al", "Al", "Al", "Al", "Al", "Al", "Al", "Al", "Al", "Al", "Al", "Al", "Al", "Al", "Al", "Al", "Al", "Al", "Al", "Al", "Al", "Al", "Al", "Al", "Al", "Al", "Al", "Al", "Al", "Al", "Al", "Al", "Al", "Al", "Al", "Al", "Al", "Al", "Al", "Al", "Al"], "cell": [[8.470856, 0.0, 0.0], [0.0, 8.470856, 0.0], [0.0, -1.976533, 22.169873]], "positions": [[0.699373, 6.75201, 17.46129], [2.109734, 0.565451, 16.796364], [0.700146, 1.890852, 18.744638], [2.109734, 4.313924, 18.225385], [0.704449, -2.509195, 20.026018], [2.109734, -0.068433, 20.392349], [0.705265, 2.293413, 21.368661], [2.109734, 4.576794, 22.002172], [0.703351, 0.472468, 0.425283], [2.109734, 2.795205, 1.055837], [0.712752, 5.135337, 1.924303], [2.109734, 7.482654, 2.463563], [0.692597, 1.423425, 3.068204], [2.109734, 3.637357, 3.928723], [0.748433, 6.116422, 4.677877], [2.109734, 0.120316, 4.981387], [0.697805, 2.95647, 16.134373], [2.109734, 5.301088, 15.510457], [0.701665, -0.818766, 14.769263], [2.109734, 1.547197, 14.143889], [0.700234, 3.915377, 13.474551], [2.109734, 6.238611, 12.781651], [0.702486, 0.156549, 12.121493], [2.109734, 2.51909, 11.472794], [0.702882, 4.857637, 10.735066], [2.109734, 7.231952, 10.142295], [0.696394, 1.174982, 9.443819], [2.109734, 3.453296, 8.701468], [0.739528, 5.853971, 8.070907], [2.109734, 8.262713, 7.577353], [0.730316, 2.11449, 6.501282], [2.109734, 4.461415, 6.319167], [3.520095, 6.75201, 17.46129], [4.932905, 0.561271, 16.798689], [3.519322, 1.890852, 18.744638], [4.929656, 4.312377, 18.228019], [3.51502, -2.509195, 20.026018], [4.929035, -0.075287, 20.366931], [3.514204, 2.293413, 21.368661], [4.927254, 4.579552, 21.972149], [3.516118, 0.472468, 0.425283], [4.935642, 2.787927, 1.010958], [3.506716, 5.135337, 1.924303], [4.927048, 7.479375, 2.432545], [3.526871, 1.423425, 3.068204], [4.967245, 3.656327, 3.708621], [3.471036, 6.116422, 4.677877], [4.931167, 0.070248, 4.996191], [3.521663, 2.95647, 16.134373], [4.931829, 5.29854, 15.513308], [3.517803, -0.818766, 14.769263], [4.928796, 1.543765, 14.1499], [3.519235, 3.915377, 13.474551], [4.928725, 6.246126, 12.808089], [3.516983, 0.156549, 12.121493], [4.93246, 2.511375, 11.488555], [3.516586, 4.857637, 10.735066], [4.927936, 7.214359, 10.173569], [3.523074, 1.174982, 9.443819], [4.958792, 3.42037, 8.813028], [3.479941, 5.853971, 8.070907], [4.925282, 8.154333, 7.582215], [3.489153, 2.11449, 6.501282], [4.856571, 4.404949, 6.258368], [6.345162, 6.747285, 17.456778], [7.757419, 0.561271, 16.798689], [6.345162, 1.895207, 18.739178], [7.760668, 4.312377, 18.228019], [6.345162, -2.514596, 20.024543], [7.76129, -0.075287, 20.366931], [6.345162, 2.299532, 21.346622], [7.76307, 4.579552, 21.972149], [6.345162, 0.468714, 0.415588], [7.754683, 2.787927, 1.010958], [6.345162, 5.154087, 1.836436], [7.763277, 7.479375, 2.432545], [6.345162, 1.38208, 3.039632], [7.72308, 3.656327, 3.708621], [6.345162, 6.092214, 4.582525], [7.759158, 0.070248, 4.996191], [6.345162, 2.953465, 16.139521], [7.758496, 5.29854, 15.513308], [6.345162, -0.821729, 14.770658], [7.761529, 1.543765, 14.1499], [6.345162, 3.91761, 13.481738], [7.761599, 6.246126, 12.808089], [6.345162, 0.153645, 12.125984], [7.757864, 2.511375, 11.488555], [6.345162, 4.86644, 10.786312], [7.762388, 7.214359, 10.173569], [6.345162, 1.111196, 9.467325], [7.731533, 3.42037, 8.813028], [6.345162, 5.816311, 8.105782], [7.765042, 8.154333, 7.582215], [6.345162, 2.039783, 6.595391], [7.833754, 4.404949, 6.258368]]}}, {"cell": "Σ9(221) tilt boundary with one Ir", "site": "interstitial, with like sites only 2.00 Å apart, 9 neighbours at 2.40–2.69 Å and the next at 3.53", "energy_from_the_grain_eV": -0.208, "k_mesh": [6, 6, 2], "energy_eV": -63824.921370079945, "stress_GPa": [[0.258, 0.1803, -0.4156], [0.1803, -0.1577, 0.1058], [-0.4156, 0.1058, -1.118]], "total_site_moment_bohr_magnetons": 0.0, "start_made_by": "relaxation in the learned potential PET-OMat", "start_angstrom": {"symbols": ["Al", "Al", "Al", "Al", "Al", "Al", "Al", "Al", "Al", "Al", "Al", "Al", "Al", "Al", "Al", "Al", "Al", "Al", "Al", "Al", "Al", "Al", "Al", "Al", "Al", "Al", "Al", "Al", "Al", "Al", "Al", "Al", "Al", "Al", "Al", "Al", "Al", "Al", "Al", "Al", "Al", "Al", "Al", "Al", "Al", "Al", "Al", "Al", "Al", "Al", "Al", "Al", "Al", "Al", "Al", "Al", "Al", "Al", "Al", "Al", "Al", "Al", "Al", "Al", "Al", "Al", "Al", "Al", "Al", "Al", "Al", "Al", "Al", "Al", "Al", "Al", "Al", "Al", "Al", "Al", "Al", "Al", "Al", "Al", "Al", "Al", "Al", "Al", "Al", "Al", "Al", "Al", "Al", "Al", "Al", "Al", "Ir"], "cell": [[8.470856, 0.0, 0.0], [0.0, 8.470856, 0.0], [0.0, -1.976533, 22.169873]], "positions": [[0.666481, 6.533336, 17.307003], [1.766723, 0.439951, 16.290254], [0.822878, 1.534553, 18.622437], [2.2015, 4.007508, 18.998727], [0.942053, -1.851784, 19.961692], [2.328261, 0.480363, 20.771096], [0.87038, 2.812746, 21.149804], [2.316362, 5.126184, 21.757551], [0.896899, 1.035741, 0.479723], [2.296, 3.406029, 1.11512], [0.891262, 5.767531, 1.63637], [2.31767, 8.034395, 2.314437], [0.820111, 2.069861, 3.191233], [2.256422, 4.511864, 3.634927], [0.709851, 6.355883, 5.291402], [2.122703, 0.290812, 4.864991], [0.426916, 2.777573, 16.218041], [1.895748, 4.990738, 15.368165], [0.475129, -1.151755, 14.628672], [1.949549, 1.287273, 13.91726], [0.522036, 3.570987, 13.404097], [1.947351, 5.901322, 12.722188], [0.544372, -0.186785, 12.047409], [1.979921, 2.168295, 11.367681], [0.576802, 4.510973, 10.7461], [2.002139, 6.858405, 10.092626], [0.599309, 0.728251, 9.397874], [2.026316, 3.09037, 8.794209], [0.623481, 5.450467, 8.08469], [2.047032, 7.75383, 7.42777], [0.653995, 1.6808, 6.785573], [2.0401, 3.983583, 6.197394], [3.438451, 5.895592, 17.421197], [4.596705, 0.018681, 16.830988], [3.718555, 1.769105, 18.66355], [5.118287, 4.239703, 19.031796], [3.855727, -1.879989, 20.019786], [5.180887, 0.472979, 20.695098], [3.740943, 2.826683, 21.188417], [5.168919, 5.160079, 21.837895], [3.741302, 1.037655, 0.492563], [5.130789, 3.397775, 1.099462], [3.706486, 5.77161, 1.641549], [5.142711, 8.021673, 2.360663], [3.640623, 2.069596, 3.185653], [5.074524, 4.499325, 3.632752], [3.536093, 6.353622, 5.294151], [4.942083, 0.301154, 4.881968], [3.289142, 2.797557, 16.143693], [4.810424, 4.976115, 15.347437], [3.339572, -1.177542, 14.659886], [4.729985, 1.216075, 14.188287], [3.373125, 3.575932, 13.400545], [4.78557, 5.911751, 12.71997], [3.392807, -0.1906, 12.066492], [4.802183, 2.141158, 11.445619], [3.406993, 4.511417, 10.747807], [4.827214, 6.856524, 10.086839], [3.428255, 0.730911, 9.404984], [4.848931, 3.077632, 8.818052], [3.448977, 5.44974, 8.084877], [4.870944, 7.752729, 7.427579], [3.47389, 1.679641, 6.788139], [4.86432, 3.980183, 6.203035], [6.268877, 6.285039, 17.370498], [7.438003, 0.251928, 16.652048], [6.505813, 1.779967, 18.680387], [7.925732, 4.315383, 18.752747], [6.624192, -1.81889, 19.977176], [7.923459, 0.472146, 20.723981], [6.561126, 2.873779, 21.206933], [7.973874, 5.156995, 21.795086], [6.554099, 1.027106, 0.535483], [7.944062, 3.393866, 1.112121], [6.540508, 5.766817, 1.674752], [7.980155, 8.020224, 2.352019], [6.465299, 2.070445, 3.203042], [7.909541, 4.499725, 3.6398], [6.356666, 6.356602, 5.286526], [7.768687, 0.297751, 4.87925], [6.057536, 2.66858, 16.173237], [7.585661, 4.978865, 15.434736], [6.147287, -1.14455, 14.701054], [7.570736, 1.256434, 14.120276], [6.191215, 3.549101, 13.409314], [7.583068, 5.900404, 12.729184], [6.201107, -0.179188, 12.091994], [7.621332, 2.145143, 11.424005], [6.22495, 4.502893, 10.749051], [7.64161, 6.852426, 10.08782], [6.247013, 0.727284, 9.412797], [7.670427, 3.079297, 8.814262], [6.270056, 5.447771, 8.084637], [7.692022, 7.752031, 7.426731], [6.299704, 1.680762, 6.794925], [7.68567, 3.982885, 6.205779], [2.508508, -0.46995, 18.464436]]}, "relaxed_by_dft_angstrom": {"symbols": ["Al", "Al", "Al", "Al", "Al", "Al", "Al", "Al", "Al", "Al", "Al", "Al", "Al", "Al", "Al", "Al", "Al", "Al", "Al", "Al", "Al", "Al", "Al", "Al", "Al", "Al", "Al", "Al", "Al", "Al", "Al", "Al", "Al", "Al", "Al", "Al", "Al", "Al", "Al", "Al", "Al", "Al", "Al", "Al", "Al", "Al", "Al", "Al", "Al", "Al", "Al", "Al", "Al", "Al", "Al", "Al", "Al", "Al", "Al", "Al", "Al", "Al", "Al", "Al", "Al", "Al", "Al", "Al", "Al", "Al", "Al", "Al", "Al", "Al", "Al", "Al", "Al", "Al", "Al", "Al", "Al", "Al", "Al", "Al", "Al", "Al", "Al", "Al", "Al", "Al", "Al", "Al", "Al", "Al", "Al", "Al", "Ir"], "cell": [[8.470856, 0.0, 0.0], [0.0, 8.470856, 0.0], [0.0, -1.976533, 22.169873]], "positions": [[0.685924, 6.479453, 17.320032], [1.77349, 0.427642, 16.369671], [0.821039, 1.598879, 18.6273], [2.218492, 4.082595, 18.984326], [0.93976, -1.834013, 19.9643], [2.312707, 0.487003, 20.757386], [0.869761, 2.84, 21.161111], [2.312733, 5.146867, 21.784448], [0.894504, 1.047076, 0.485775], [2.294546, 3.410998, 1.101953], [0.895666, 5.775634, 1.652552], [2.329892, 8.038187, 2.324386], [0.835047, 2.051851, 3.191918], [2.266836, 4.487471, 3.631485], [0.685093, 6.351939, 5.298878], [2.104391, 0.28315, 4.870907], [0.434329, 2.751146, 16.176775], [1.92245, 4.97091, 15.371957], [0.490692, -1.151235, 14.651315], [1.949891, 1.272796, 13.951809], [0.535738, 3.567978, 13.394596], [1.955397, 5.904313, 12.726683], [0.548844, -0.196003, 12.057292], [1.978017, 2.158891, 11.378076], [0.573409, 4.511339, 10.747675], [1.996905, 6.855864, 10.088906], [0.594524, 0.724707, 9.402505], [2.01706, 3.084756, 8.798426], [0.607061, 5.44443, 8.084345], [2.038354, 7.747114, 7.431778], [0.639821, 1.676209, 6.785038], [2.021534, 3.977882, 6.1963], [3.476708, 5.94566, 17.387741], [4.629528, 0.059707, 16.875606], [3.698938, 1.825479, 18.664806], [5.125536, 4.257755, 19.003631], [3.834776, -1.907257, 20.008563], [5.1507, 0.463172, 20.653584], [3.737564, 2.844286, 21.204342], [5.166844, 5.16966, 21.833752], [3.737371, 1.04511, 0.494838], [5.12803, 3.407649, 1.072104], [3.718337, 5.77769, 1.661846], [5.154229, 8.032686, 2.357687], [3.651797, 2.053407, 3.192128], [5.086377, 4.469503, 3.627042], [3.511198, 6.350743, 5.296834], [4.925567, 0.289566, 4.886219], [3.311543, 2.758454, 16.113178], [4.811789, 4.952196, 15.339535], [3.351249, -1.171663, 14.677069], [4.737568, 1.20963, 14.167426], [3.377745, 3.568759, 13.385489], [4.789908, 5.911456, 12.732605], [3.387477, -0.193899, 12.071175], [4.801193, 2.136757, 11.436717], [3.401878, 4.513505, 10.746281], [4.818782, 6.855177, 10.08772], [3.420447, 0.72754, 9.404379], [4.839445, 3.076149, 8.816015], [3.428588, 5.442299, 8.087783], [4.863125, 7.746646, 7.429559], [3.461587, 1.67608, 6.786041], [4.847312, 3.981247, 6.201451], [6.289323, 6.261781, 17.351837], [7.4735, 0.240577, 16.717356], [6.495011, 1.805182, 18.674882], [7.925861, 4.304448, 18.791698], [6.614085, -1.811775, 19.959132], [7.920808, 0.476491, 20.695354], [6.558548, 2.889799, 21.203881], [7.966623, 5.177243, 21.800329], [6.547398, 1.049238, 0.515095], [7.939327, 3.408595, 1.085782], [6.545828, 5.77315, 1.682997], [7.988646, 8.030075, 2.349086], [6.480746, 2.046205, 3.193361], [7.921329, 4.476395, 3.631143], [6.336832, 6.356937, 5.276545], [7.749666, 0.287667, 4.880685], [6.087854, 2.659422, 16.141517], [7.596089, 4.966748, 15.409098], [6.154779, -1.137345, 14.714982], [7.578972, 1.2354, 14.117921], [6.19682, 3.541968, 13.392933], [7.59224, 5.905986, 12.735108], [6.198912, -0.186258, 12.092784], [7.629661, 2.136913, 11.42528], [6.223023, 4.501983, 10.748306], [7.637477, 6.850213, 10.08744], [6.243183, 0.723765, 9.418054], [7.664709, 3.077659, 8.814502], [6.254394, 5.446153, 8.080758], [7.68181, 7.748763, 7.427617], [6.284403, 1.675423, 6.79679], [7.668403, 3.98206, 6.203633], [2.525861, -0.459003, 18.474399]]}}, {"cell": "Σ9(221) tilt boundary with one Ir", "site": "interstitial, with like sites only 2.82 Å apart, 9 neighbours at 2.45–2.76 Å and the next at 3.73", "energy_from_the_grain_eV": -0.185, "k_mesh": [6, 6, 2], "energy_eV": -63824.91101679388, "stress_GPa": [[0.1937, -0.0431, 0.6384], [-0.0431, -0.5521, 0.0486], [0.6384, 0.0486, -0.9678]], "total_site_moment_bohr_magnetons": 0.0, "start_made_by": "relaxation in the learned potential PET-OMat", "start_angstrom": {"symbols": ["Al", "Al", "Al", "Al", "Al", "Al", "Al", "Al", "Al", "Al", "Al", "Al", "Al", "Al", "Al", "Al", "Al", "Al", "Al", "Al", "Al", "Al", "Al", "Al", "Al", "Al", "Al", "Al", "Al", "Al", "Al", "Al", "Al", "Al", "Al", "Al", "Al", "Al", "Al", "Al", "Al", "Al", "Al", "Al", "Al", "Al", "Al", "Al", "Al", "Al", "Al", "Al", "Al", "Al", "Al", "Al", "Al", "Al", "Al", "Al", "Al", "Al", "Al", "Al", "Al", "Al", "Al", "Al", "Al", "Al", "Al", "Al", "Al", "Al", "Al", "Al", "Al", "Al", "Al", "Al", "Al", "Al", "Al", "Al", "Al", "Al", "Al", "Al", "Al", "Al", "Al", "Al", "Al", "Al", "Al", "Al", "Ir"], "cell": [[8.470856, 0.0, 0.0], [0.0, 8.470856, 0.0], [0.0, -1.976533, 22.169873]], "positions": [[1.142217, 6.056103, 17.328155], [2.256961, 0.138133, 16.841912], [0.436435, 1.812007, 18.645037], [1.736611, 4.291423, 19.389239], [0.343937, -1.665146, 19.777656], [1.858353, 0.649207, 20.592722], [0.429773, 2.929407, 21.265866], [1.853491, 5.335668, 21.85663], [0.476889, 1.159333, 0.419198], [1.890412, 3.486949, 1.069465], [0.488128, 5.900727, 1.664913], [1.876181, 8.187136, 2.320949], [0.569348, 2.138795, 3.227958], [1.971117, 4.571274, 3.603977], [0.692237, 6.317124, 5.340762], [2.12075, 0.257227, 4.873332], [1.080369, 2.792006, 16.213542], [2.276677, 5.005064, 15.062233], [0.869554, -1.18715, 14.749174], [2.231123, 1.135772, 14.12489], [0.84225, 3.459082, 13.391045], [2.272832, 5.884068, 12.611874], [0.837509, -0.279232, 12.070043], [2.237877, 2.049584, 11.435152], [0.816828, 4.424036, 10.74309], [2.22311, 6.787432, 10.035285], [0.798635, 0.65824, 9.407406], [2.203152, 3.010188, 8.807276], [0.776339, 5.364769, 8.063163], [2.176692, 7.695786, 7.424098], [0.750195, 1.611641, 6.788107], [2.185127, 3.894283, 6.158883], [3.979804, 6.562569, 17.556017], [5.195592, 0.242335, 16.69289], [3.304025, 1.980469, 18.539012], [4.783102, 4.337013, 19.163276], [3.165664, -1.612816, 20.036771], [4.672967, 0.648984, 20.572986], [3.301135, 2.955284, 21.25223], [4.691815, 5.31403, 21.791375], [3.304999, 1.189902, 0.482846], [4.728741, 3.489673, 1.063841], [3.317936, 5.905039, 1.652624], [4.70981, 8.174279, 2.306909], [3.399466, 2.143539, 3.249002], [4.794423, 4.576279, 3.599973], [3.51599, 6.314842, 5.343603], [4.944852, 0.250241, 4.871611], [3.840426, 2.391053, 15.888435], [5.076908, 4.874552, 15.619627], [3.707871, -1.149251, 14.728333], [5.171939, 1.103482, 14.007317], [3.708465, 3.446352, 13.318898], [5.077747, 5.810844, 12.81745], [3.675328, -0.268941, 12.082242], [5.087532, 2.058255, 11.399596], [3.6535, 4.430696, 10.726897], [5.048142, 6.766097, 10.101741], [3.629255, 0.659911, 9.417169], [5.03034, 3.011121, 8.790977], [3.602989, 5.367215, 8.06008], [5.001154, 7.690606, 7.444133], [3.578539, 1.611749, 6.791358], [5.009991, 3.89699, 6.152703], [6.774976, 6.339639, 17.382505], [7.976903, 0.193842, 16.709984], [6.167471, 1.862191, 18.630028], [7.512938, 4.259427, 19.07103], [5.974131, -1.677611, 19.867055], [7.486316, 0.570201, 20.62653], [6.121792, 2.964595, 21.216383], [7.518319, 5.329002, 21.748432], [6.110431, 1.159189, 0.436868], [7.534542, 3.47286, 1.093632], [6.149247, 5.897287, 1.640305], [7.526096, 8.183343, 2.286808], [6.219491, 2.135809, 3.2371], [7.612675, 4.575264, 3.614049], [6.338524, 6.318234, 5.346049], [7.768227, 0.252288, 4.861574], [6.720183, 2.593183, 16.083075], [7.918221, 4.915196, 15.38424], [6.519484, -1.245104, 14.736831], [7.938138, 1.13951, 14.089319], [6.496976, 3.491447, 13.435974], [7.911784, 5.825063, 12.750937], [6.511886, -0.303653, 12.066153], [7.883663, 2.0633, 11.418744], [6.467075, 4.431062, 10.760238], [7.87294, 6.762518, 10.078115], [6.453031, 0.649491, 9.407419], [7.847244, 3.012186, 8.800298], [6.42308, 5.36542, 8.071007], [7.822332, 7.690696, 7.434764], [6.401384, 1.610903, 6.784151], [7.832653, 3.897512, 6.160916], [3.06733, 4.262585, 17.286214]]}, "relaxed_by_dft_angstrom": {"symbols": ["Al", "Al", "Al", "Al", "Al", "Al", "Al", "Al", "Al", "Al", "Al", "Al", "Al", "Al", "Al", "Al", "Al", "Al", "Al", "Al", "Al", "Al", "Al", "Al", "Al", "Al", "Al", "Al", "Al", "Al", "Al", "Al", "Al", "Al", "Al", "Al", "Al", "Al", "Al", "Al", "Al", "Al", "Al", "Al", "Al", "Al", "Al", "Al", "Al", "Al", "Al", "Al", "Al", "Al", "Al", "Al", "Al", "Al", "Al", "Al", "Al", "Al", "Al", "Al", "Al", "Al", "Al", "Al", "Al", "Al", "Al", "Al", "Al", "Al", "Al", "Al", "Al", "Al", "Al", "Al", "Al", "Al", "Al", "Al", "Al", "Al", "Al", "Al", "Al", "Al", "Al", "Al", "Al", "Al", "Al", "Al", "Ir"], "cell": [[8.470856, 0.0, 0.0], [0.0, 8.470856, 0.0], [0.0, -1.976533, 22.169873]], "positions": [[1.120857, 6.094472, 17.335749], [2.280694, 0.149912, 16.835436], [0.431454, 1.868744, 18.6503], [1.715088, 4.314838, 19.372635], [0.334672, -1.684621, 19.81807], [1.844684, 0.633045, 20.581023], [0.416038, 2.927087, 21.277803], [1.842358, 5.326126, 21.857719], [0.460912, 1.162008, 0.41924], [1.881948, 3.479895, 1.062749], [0.472064, 5.892315, 1.684357], [1.858501, 8.185861, 2.319735], [0.549809, 2.122737, 3.223198], [1.952841, 4.545367, 3.609237], [0.706903, 6.310463, 5.336048], [2.131763, 0.245774, 4.873541], [1.076044, 2.745763, 16.16807], [2.276963, 4.992154, 15.104433], [0.875177, -1.180503, 14.740275], [2.261753, 1.142904, 14.109653], [0.855476, 3.476797, 13.379325], [2.2825, 5.884371, 12.639508], [0.856157, -0.270894, 12.069764], [2.254564, 2.060815, 11.426849], [0.832629, 4.433329, 10.740794], [2.237366, 6.788156, 10.043316], [0.810468, 0.658951, 9.408759], [2.215494, 3.012187, 8.80518], [0.791241, 5.367345, 8.064323], [2.185698, 7.694858, 7.424127], [0.763779, 1.610484, 6.784908], [2.203228, 3.896859, 6.166119], [3.968707, 6.538146, 17.488407], [5.198051, 0.24557, 16.734126], [3.299529, 1.979004, 18.565282], [4.73351, 4.348793, 19.168974], [3.156415, -1.636851, 19.991223], [4.668138, 0.625851, 20.580312], [3.282511, 2.953346, 21.274465], [4.670499, 5.31363, 21.803086], [3.287573, 1.180272, 0.464022], [4.717031, 3.482669, 1.062141], [3.301002, 5.897106, 1.676175], [4.686587, 8.18042, 2.30694], [3.375403, 2.127436, 3.239435], [4.777142, 4.546313, 3.605574], [3.530785, 6.306603, 5.332845], [4.95315, 0.243446, 4.870081], [3.853908, 2.405557, 15.910658], [5.076505, 4.864377, 15.568495], [3.721143, -1.153134, 14.717085], [5.175921, 1.110945, 14.028623], [3.716808, 3.466504, 13.323827], [5.094037, 5.831323, 12.787249], [3.691749, -0.264771, 12.074898], [5.096365, 2.064491, 11.407428], [3.666046, 4.441465, 10.728982], [5.064696, 6.774385, 10.088745], [3.638127, 0.662584, 9.415065], [5.039966, 3.013179, 8.794305], [3.617563, 5.368684, 8.059188], [5.009445, 7.690684, 7.436609], [3.589827, 1.610686, 6.787082], [5.030318, 3.895562, 6.156647], [6.756466, 6.33225, 17.359665], [7.978558, 0.199565, 16.75146], [6.15378, 1.895829, 18.643138], [7.477589, 4.290929, 19.087277], [5.973471, -1.693484, 19.864805], [7.479085, 0.574904, 20.607679], [6.102587, 2.958477, 21.237473], [7.493726, 5.314757, 21.772368], [6.09601, 1.160716, 0.432192], [7.526448, 3.474621, 1.086953], [6.129501, 5.895029, 1.666006], [7.510879, 8.18453, 2.287391], [6.198552, 2.116094, 3.227984], [7.595798, 4.545446, 3.616345], [6.351455, 6.309758, 5.335046], [7.778095, 0.245754, 4.864344], [6.718941, 2.602399, 16.08575], [7.934699, 4.914528, 15.36869], [6.529894, -1.2263, 14.728835], [7.948147, 1.147177, 14.093811], [6.505962, 3.498333, 13.414856], [7.920532, 5.838807, 12.741039], [6.523039, -0.291355, 12.065818], [7.8974, 2.069641, 11.418036], [6.481023, 4.439167, 10.755835], [7.889426, 6.769781, 10.076764], [6.465025, 0.652547, 9.409262], [7.85997, 3.012729, 8.80055], [6.439792, 5.365907, 8.0694], [7.832489, 7.691617, 7.434093], [6.412694, 1.609645, 6.783618], [7.849423, 3.898084, 6.163825], [3.033002, 4.240452, 17.311159]]}}, {"cell": "clean Σ5(100) twist boundary", "dft_version": "0.2.0", "k_mesh": [6, 6, 3], "energy_eV": -54036.166328164334, "stress_GPa": [[-0.0822, -0.0, -0.0], [-0.0, -0.0822, -0.0], [-0.0, -0.0, 0.0607]], "total_site_moment_bohr_magnetons": 0.0, "start_made_by": "relaxation in the learned potential PET-OMat", "start_angstrom": {"symbols": ["Al", "Al", "Al", "Al", "Al", "Al", "Al", "Al", "Al", "Al", "Al", "Al", "Al", "Al", "Al", "Al", "Al", "Al", "Al", "Al", "Al", "Al", "Al", "Al", "Al", "Al", "Al", "Al", "Al", "Al", "Al", "Al", "Al", "Al", "Al", "Al", "Al", "Al", "Al", "Al", "Al", "Al", "Al", "Al", "Al", "Al", "Al", "Al", "Al", "Al", "Al", "Al", "Al", "Al", "Al", "Al", "Al", "Al", "Al", "Al", "Al", "Al", "Al", "Al", "Al", "Al", "Al", "Al", "Al", "Al", "Al", "Al", "Al", "Al", "Al", "Al", "Al", "Al", "Al", "Al", "Al", "Al", "Al", "Al", "Al", "Al", "Al", "Al", "Al", "Al", "Al", "Al", "Al", "Al", "Al", "Al", "Al", "Al", "Al", "Al"], "cell": [[8.470856, -2.823619, 0.0], [2.823619, 8.470856, 0.0], [0.0, 0.0, 20.58118]], "positions": [[8.517348, 2.844556, 16.66995], [2.781932, 2.82742, 16.66995], [2.834589, 5.615518, 16.66995], [8.473259, -2.81125, 16.311256], [8.464691, 0.056458, 16.66995], [9.920621, 4.264508, 18.564726], [4.254542, 4.212245, 18.564726], [7.044739, 1.459731, 18.564726], [1.37866, 1.407468, 18.564726], [9.885069, 1.424179, 18.669781], [8.473259, -2.81125, 0.010575], [8.441166, 0.01329, 0.010575], [8.47418, 2.868081, 0.010575], [2.8251, 2.803895, 0.010575], [2.858114, 5.658686, 0.010575], [1.37866, 1.407468, 2.037605], [9.885069, 1.424179, 1.93255], [9.920621, 4.264508, 2.037605], [4.254542, 4.212245, 2.037605], [7.044739, 1.459731, 2.037605], [2.781932, 2.82742, 3.932381], [2.834589, 5.615518, 3.932381], [5.64964, 2.835988, 4.291075], [8.464691, 0.056458, 3.932381], [8.517348, 2.844556, 3.932381], [3.141691, 6.536823, 14.222971], [8.15759, -0.864847, 14.222971], [7.596043, 3.151658, 14.222971], [9.885069, 1.424179, 14.581665], [3.703238, 2.520319, 14.222971], [7.943236, 1.160232, 12.328196], [1.678159, 2.305965, 12.328196], [9.621122, 3.366012, 12.328196], [3.356045, 4.511744, 12.328196], [5.64964, 2.835988, 12.22314], [9.885069, 1.424179, 10.301166], [3.654588, 2.527399, 10.301166], [3.13461, 6.488174, 10.301166], [8.16467, -0.816198, 10.301166], [7.644692, 3.144577, 10.301166], [3.356045, 4.511744, 8.274135], [8.473259, -2.81125, 8.379191], [7.943236, 1.160232, 8.274135], [1.678159, 2.305965, 8.274135], [9.621122, 3.366012, 8.274135], [8.15759, -0.864847, 6.37936], [7.596043, 3.151658, 6.37936], [9.885069, 1.424179, 6.020666], [3.703238, 2.520319, 6.37936], [3.141691, 6.536823, 6.37936], [2.870111, 0.020937, 16.66995], [8.42917, 5.651039, 16.66995], [5.658208, -0.03172, 16.66995], [5.64964, 2.835988, 16.311256], [5.641073, 5.703696, 16.66995], [4.273384, 1.44089, 18.564726], [7.078161, -1.434993, 18.564726], [4.22112, 7.106969, 18.564726], [7.025897, 4.231086, 18.564726], [4.237831, -1.39944, 18.669781], [5.64964, 2.835988, 0.010575], [5.617548, 5.660528, 0.010575], [2.826943, 0.044462, 0.010575], [8.472338, 5.627514, 0.010575], [5.681733, 0.011448, 0.010575], [7.025897, 4.231086, 2.037605], [4.237831, -1.39944, 1.93255], [4.273384, 1.44089, 2.037605], [7.078161, -1.434993, 2.037605], [4.22112, 7.106969, 2.037605], [8.42917, 5.651039, 3.932381], [5.658208, -0.03172, 3.932381], [0.002403, 0.012369, 4.291075], [5.641073, 5.703696, 3.932381], [2.870111, 0.020937, 3.932381], [5.96531, 0.889586, 14.222971], [5.333971, 4.782391, 14.222971], [1.948805, 0.328039, 14.222971], [4.237831, -1.39944, 14.581665], [9.350475, 5.343937, 14.222971], [5.119617, 6.80747, 12.328196], [7.325396, 5.129583, 12.328196], [3.973885, 0.542393, 12.328196], [6.179664, -1.135494, 12.328196], [0.002403, 0.012369, 12.22314], [4.237831, -1.39944, 10.301166], [9.301826, 5.351018, 10.301166], [5.958229, 0.840936, 10.301166], [5.341052, 4.83104, 10.301166], [1.997455, 0.320958, 10.301166], [6.179664, -1.135494, 8.274135], [5.64964, 2.835988, 8.379191], [5.119617, 6.80747, 8.274135], [7.325396, 5.129583, 8.274135], [3.973885, 0.542393, 8.274135], [5.333971, 4.782391, 6.37936], [1.948805, 0.328039, 6.37936], [4.237831, -1.39944, 6.020666], [9.350475, 5.343937, 6.37936], [5.96531, 0.889586, 6.37936]]}, "relaxed_by_dft_angstrom": {"symbols": ["Al", "Al", "Al", "Al", "Al", "Al", "Al", "Al", "Al", "Al", "Al", "Al", "Al", "Al", "Al", "Al", "Al", "Al", "Al", "Al", "Al", "Al", "Al", "Al", "Al", "Al", "Al", "Al", "Al", "Al", "Al", "Al", "Al", "Al", "Al", "Al", "Al", "Al", "Al", "Al", "Al", "Al", "Al", "Al", "Al", "Al", "Al", "Al", "Al", "Al", "Al", "Al", "Al", "Al", "Al", "Al", "Al", "Al", "Al", "Al", "Al", "Al", "Al", "Al", "Al", "Al", "Al", "Al", "Al", "Al", "Al", "Al", "Al", "Al", "Al", "Al", "Al", "Al", "Al", "Al", "Al", "Al", "Al", "Al", "Al", "Al", "Al", "Al", "Al", "Al", "Al", "Al", "Al", "Al", "Al", "Al", "Al", "Al", "Al", "Al"], "cell": [[8.470856, -2.823619, 0.0], [2.823619, 8.470856, 0.0], [0.0, 0.0, 20.58118]], "positions": [[8.516892, 2.835387, 16.662314], [2.782389, 2.836589, 16.662314], [2.825421, 5.615974, 16.662314], [8.473259, -2.811249, 16.359196], [8.47386, 0.056002, 16.662314], [9.909725, 4.260943, 18.573908], [4.250977, 4.223141, 18.573908], [7.048304, 1.448835, 18.573908], [1.389556, 1.411033, 18.573908], [9.885068, 1.424179, 18.658242], [8.473259, -2.811249, 0.010576], [8.453695, 0.012795, 0.010576], [8.473685, 2.855552, 0.010576], [2.825596, 2.816424, 0.010576], [2.845586, 5.659181, 0.010576], [1.389556, 1.411033, 2.028423], [9.885068, 1.424179, 1.944089], [9.909725, 4.260943, 2.028423], [4.250977, 4.223141, 2.028423], [7.048304, 1.448835, 2.028423], [2.782389, 2.836589, 3.940017], [2.825421, 5.615974, 3.940017], [5.64964, 2.835988, 4.243135], [8.47386, 0.056002, 3.940017], [8.516892, 2.835387, 3.940017], [3.134082, 6.541959, 14.230607], [8.165199, -0.869983, 14.230607], [7.590907, 3.144048, 14.230607], [9.885068, 1.424179, 14.533725], [3.708374, 2.527928, 14.230607], [7.933846, 1.153654, 12.319013], [1.684737, 2.296575, 12.319013], [9.614544, 3.375401, 12.319013], [3.365435, 4.518322, 12.319013], [5.64964, 2.835988, 12.234679], [9.885068, 1.424179, 10.301166], [3.66171, 2.53772, 10.301166], [3.12429, 6.495295, 10.301166], [8.174991, -0.823319, 10.301166], [7.637571, 3.134256, 10.301166], [3.365435, 4.518322, 8.283318], [8.473259, -2.811249, 8.367652], [7.933846, 1.153654, 8.283318], [1.684737, 2.296575, 8.283318], [9.614544, 3.375401, 8.283318], [8.165199, -0.869983, 6.371724], [7.590907, 3.144048, 6.371724], [9.885068, 1.424179, 6.068606], [3.708374, 2.527928, 6.371724], [3.134082, 6.541959, 6.371724], [2.869654, 0.011768, 16.662314], [8.429627, 5.660208, 16.662314], [5.649039, -0.031263, 16.662314], [5.64964, 2.835988, 16.359196], [5.650242, 5.703239, 16.662314], [4.262487, 1.437325, 18.573908], [7.074596, -1.424096, 18.573908], [4.224685, 7.096072, 18.573908], [7.036793, 4.234651, 18.573908], [4.237831, -1.39944, 18.658242], [5.64964, 2.835988, 0.010576], [5.630077, 5.660033, 0.010576], [2.826447, 0.031933, 0.010576], [8.472833, 5.640043, 0.010576], [5.669204, 0.011943, 0.010576], [7.036793, 4.234651, 2.028423], [4.237831, -1.39944, 1.944089], [4.262487, 1.437325, 2.028423], [7.074596, -1.424096, 2.028423], [4.224685, 7.096072, 2.028423], [8.429627, 5.660208, 3.940017], [5.649039, -0.031263, 3.940017], [0.002403, 0.01237, 4.243135], [5.650242, 5.703239, 3.940017], [2.869654, 0.011768, 3.940017], [5.957701, 0.894722, 14.230607], [5.34158, 4.777254, 14.230607], [1.943669, 0.32043, 14.230607], [4.237831, -1.39944, 14.533725], [9.355611, 5.351546, 14.230607], [5.110227, 6.800892, 12.319013], [7.331974, 5.120194, 12.319013], [3.967307, 0.551783, 12.319013], [6.189053, -1.128916, 12.319013], [0.002403, 0.01237, 12.234679], [4.237831, -1.39944, 10.301166], [9.308947, 5.361338, 10.301166], [5.947909, 0.848057, 10.301166], [5.351372, 4.823919, 10.301166], [1.990334, 0.310638, 10.301166], [6.189053, -1.128916, 8.283318], [5.64964, 2.835988, 8.367652], [5.110227, 6.800892, 8.283318], [7.331974, 5.120194, 8.283318], [3.967307, 0.551783, 8.283318], [5.34158, 4.777254, 6.371724], [1.943669, 0.32043, 6.371724], [4.237831, -1.39944, 6.068606], [9.355611, 5.351546, 6.371724], [5.957701, 0.894722, 6.371724]]}}, {"cell": "Σ5(100) twist boundary with one Ir", "site": "in place of one Al, 0.5 Å from site 1, with like sites only 2.62 Å apart, 9 neighbours at 2.53–2.64 Å and the next at 3.62", "energy_from_the_grain_eV": -0.519, "k_mesh": [6, 6, 3], "energy_eV": -65447.07910265196, "stress_GPa": [[0.2995, 0.0081, -0.4929], [0.0081, 0.264, 0.1925], [-0.4929, 0.1925, 0.2906]], "total_site_moment_bohr_magnetons": 0.0, "start_made_by": "relaxation in the learned potential PET-OMat", "start_angstrom": {"symbols": ["Al", "Al", "Al", "Al", "Al", "Al", "Al", "Al", "Al", "Al", "Al", "Al", "Al", "Al", "Al", "Al", "Al", "Al", "Al", "Al", "Al", "Al", "Al", "Al", "Al", "Al", "Al", "Al", "Al", "Al", "Al", "Al", "Al", "Al", "Al", "Al", "Al", "Al", "Al", "Al", "Al", "Al", "Al", "Al", "Al", "Al", "Ir", "Al", "Al", "Al", "Al", "Al", "Al", "Al", "Al", "Al", "Al", "Al", "Al", "Al", "Al", "Al", "Al", "Al", "Al", "Al", "Al", "Al", "Al", "Al", "Al", "Al", "Al", "Al", "Al", "Al", "Al", "Al", "Al", "Al", "Al", "Al", "Al", "Al", "Al", "Al", "Al", "Al", "Al", "Al", "Al", "Al", "Al", "Al", "Al", "Al", "Al", "Al", "Al", "Al"], "cell": [[8.470856, -2.823619, 0.0], [2.823619, 8.470856, 0.0], [0.0, 0.0, 20.58118]], "positions": [[8.391939, 2.894276, 16.696295], [2.667906, 2.892513, 16.651017], [2.653606, 5.688431, 16.700481], [8.426852, -2.755345, 16.399397], [8.301974, 0.125498, 16.60375], [9.742067, 4.340777, 18.606088], [4.09018, 4.301632, 18.578031], [6.889012, 1.519744, 18.595885], [1.226307, 1.49528, 18.568321], [9.706174, 1.476321, 18.658808], [8.281469, -2.735334, 0.026295], [8.266311, 0.0919, 0.022961], [8.275928, 2.934899, 0.036908], [2.620538, 2.915127, 0.032982], [2.627051, 5.734708, 0.021819], [1.192509, 1.512082, 2.035122], [9.624375, 1.522006, 2.027766], [9.643492, 4.32921, 2.071815], [3.993463, 4.342651, 2.029927], [6.867599, 1.562206, 2.065496], [2.508782, 2.910791, 4.007335], [2.516509, 5.720627, 3.952022], [5.311263, 2.927935, 3.985677], [8.21896, 0.130489, 4.001782], [8.149126, 2.994646, 4.321364], [3.314947, 6.466472, 14.286192], [8.34129, -0.94598, 14.202055], [7.704107, 3.079214, 14.202473], [9.969157, 1.419279, 14.505221], [3.805007, 2.465027, 14.273563], [8.098767, 1.061965, 12.327048], [1.85408, 2.215426, 12.27675], [9.800103, 3.323161, 12.361301], [3.531892, 4.451385, 12.327229], [5.774101, 2.740345, 12.258145], [10.087886, 1.368745, 10.318736], [3.838059, 2.474156, 10.268068], [3.364847, 6.401124, 10.290931], [8.360819, -0.950068, 10.280835], [7.832135, 3.052271, 10.40181], [3.668842, 4.435916, 8.172127], [8.623239, -2.936751, 8.29673], [8.138657, 1.016756, 8.354116], [1.903158, 2.261464, 8.258161], [9.911323, 3.294815, 8.34971], [8.37777, -1.009084, 6.36007], [7.912624, 3.035759, 6.833102], [9.901823, 1.489034, 6.160806], [3.871866, 2.453012, 6.269162], [3.480245, 6.407754, 6.274338], [2.751922, 0.070255, 16.693388], [8.319378, 5.713521, 16.647586], [5.482846, 0.043489, 16.704127], [5.595503, 2.892395, 16.394811], [5.483524, 5.771331, 16.613167], [4.098471, 1.522524, 18.607141], [6.91849, -1.347016, 18.576517], [4.063481, 7.160512, 18.588373], [6.87783, 4.318902, 18.573297], [4.070105, -1.349474, 18.659894], [5.473611, 2.929407, 0.027901], [5.437422, 5.726279, 0.02504], [2.623753, 0.101583, 0.000415], [8.28158, 5.723437, 0.027569], [5.473713, 0.089839, 0.031232], [6.840708, 4.329053, 2.096933], [3.999352, -1.347646, 1.959631], [4.026105, 1.513804, 1.978958], [6.875433, -1.322997, 2.029963], [3.987524, 7.172183, 2.025886], [8.2421, 5.815569, 3.942458], [5.405054, 0.095771, 3.916904], [-0.132911, 0.086827, 4.158799], [5.352463, 5.795471, 4.027459], [2.675744, 0.074531, 3.913836], [6.11678, 0.816656, 14.283575], [5.505535, 4.712597, 14.211246], [2.066641, 0.25113, 14.196298], [4.319837, -1.398022, 14.505894], [9.474036, 5.296965, 14.281373], [5.279183, 6.731893, 12.292907], [7.500656, 5.084072, 12.328802], [4.12675, 0.500966, 12.31162], [6.357703, -1.186733, 12.326097], [0.166175, -0.09157, 12.232081], [4.436942, -1.425447, 10.288738], [9.495556, 5.29962, 10.316013], [6.152037, 0.77208, 10.291779], [5.572375, 4.70915, 10.293086], [2.17432, 0.224139, 10.221106], [6.388472, -1.189065, 8.154853], [5.873837, 2.732519, 8.349453], [5.367377, 6.658779, 8.246318], [7.593008, 5.050959, 8.355779], [4.236381, 0.523495, 8.209997], [5.880497, 4.512009, 6.23753], [2.126755, 0.234953, 6.432358], [4.40091, -1.369586, 6.137493], [9.430519, 5.074266, 6.222634], [6.404595, 1.070887, 6.130516]]}, "relaxed_by_dft_angstrom": {"symbols": ["Al", "Al", "Al", "Al", "Al", "Al", "Al", "Al", "Al", "Al", "Al", "Al", "Al", "Al", "Al", "Al", "Al", "Al", "Al", "Al", "Al", "Al", "Al", "Al", "Al", "Al", "Al", "Al", "Al", "Al", "Al", "Al", "Al", "Al", "Al", "Al", "Al", "Al", "Al", "Al", "Al", "Al", "Al", "Al", "Al", "Al", "Ir", "Al", "Al", "Al", "Al", "Al", "Al", "Al", "Al", "Al", "Al", "Al", "Al", "Al", "Al", "Al", "Al", "Al", "Al", "Al", "Al", "Al", "Al", "Al", "Al", "Al", "Al", "Al", "Al", "Al", "Al", "Al", "Al", "Al", "Al", "Al", "Al", "Al", "Al", "Al", "Al", "Al", "Al", "Al", "Al", "Al", "Al", "Al", "Al", "Al", "Al", "Al", "Al", "Al"], "cell": [[8.470856, -2.823619, 0.0], [2.823619, 8.470856, 0.0], [0.0, 0.0, 20.58118]], "positions": [[8.372372, 2.893132, 16.710313], [2.65627, 2.885293, 16.646266], [2.644981, 5.683371, 16.691534], [8.384281, -2.75661, 16.402611], [8.28619, 0.131939, 16.606644], [9.738801, 4.334942, 18.601059], [4.082956, 4.295911, 18.57056], [6.875746, 1.515654, 18.596569], [1.215311, 1.495215, 18.572193], [9.704905, 1.474815, 18.657279], [8.282495, -2.736723, 0.024535], [8.267082, 0.090648, 0.022108], [8.2824, 2.932553, 0.032863], [2.62924, 2.906799, 0.024583], [2.635392, 5.728167, 0.024001], [1.198193, 1.507156, 2.03022], [9.645458, 1.513055, 2.015588], [9.673053, 4.328035, 2.071182], [4.02027, 4.321728, 2.03309], [6.871067, 1.548182, 2.059981], [2.546659, 2.899847, 3.986274], [2.565982, 5.700967, 3.938636], [5.364604, 2.924176, 4.058244], [8.232118, 0.116414, 3.991984], [8.205239, 2.97349, 4.244034], [3.325302, 6.479055, 14.288655], [8.343005, -0.944627, 14.209545], [7.72301, 3.08356, 14.210869], [9.985624, 1.410341, 14.507741], [3.819299, 2.470629, 14.27123], [8.111633, 1.070611, 12.327416], [1.860244, 2.226098, 12.286025], [9.800949, 3.327101, 12.35646], [3.537632, 4.457039, 12.329121], [5.793784, 2.746179, 12.263042], [10.07733, 1.371051, 10.309807], [3.835669, 2.480257, 10.281066], [3.350819, 6.40692, 10.294216], [8.356752, -0.936879, 10.287968], [7.829875, 3.056936, 10.389302], [3.627571, 4.445182, 8.195226], [8.626704, -2.935313, 8.308263], [8.125271, 1.046666, 8.334361], [1.875484, 2.259198, 8.262046], [9.865999, 3.292314, 8.325457], [8.349567, -1.012829, 6.365874], [7.889836, 3.04247, 6.768064], [9.899889, 1.458458, 6.121958], [3.844946, 2.473111, 6.29379], [3.462526, 6.426544, 6.285828], [2.72564, 0.071054, 16.704154], [8.304595, 5.703987, 16.642749], [5.469516, 0.040352, 16.696214], [5.564944, 2.894048, 16.400145], [5.472422, 5.777461, 16.616202], [4.093132, 1.518313, 18.602804], [6.907888, -1.351533, 18.569571], [4.051014, 7.154883, 18.592661], [6.870248, 4.317631, 18.576984], [4.067138, -1.350688, 18.658776], [5.473121, 2.92314, 0.026553], [5.439503, 5.723713, 0.021986], [2.632035, 0.1016, 0.003741], [8.288856, 5.715446, 0.024133], [5.481835, 0.083307, 0.023506], [6.847743, 4.321961, 2.08675], [4.021834, -1.344249, 1.949084], [4.051168, 1.51559, 1.985495], [6.885073, -1.335019, 2.032141], [4.006952, 7.169033, 2.020716], [8.257812, 5.807593, 3.937994], [5.425899, 0.095077, 3.914209], [-0.128175, 0.066889, 4.183268], [5.389276, 5.800057, 4.01673], [2.687563, 0.083304, 3.89475], [6.139265, 0.823353, 14.287092], [5.509588, 4.709653, 14.219355], [2.086091, 0.258753, 14.191649], [4.336498, -1.409976, 14.50796], [9.472369, 5.301099, 14.273962], [5.283041, 6.730843, 12.296573], [7.50002, 5.077413, 12.329112], [4.140367, 0.498946, 12.316068], [6.364711, -1.185235, 12.318724], [0.169638, -0.079186, 12.233515], [4.436371, -1.433998, 10.289147], [9.490014, 5.288697, 10.311839], [6.149305, 0.77941, 10.298748], [5.561697, 4.723191, 10.299601], [2.177042, 0.233891, 10.25711], [6.377622, -1.194884, 8.192849], [5.869976, 2.747289, 8.358184], [5.358109, 6.6823, 8.248807], [7.572278, 5.038363, 8.340284], [4.218088, 0.529456, 8.222324], [5.8191, 4.558483, 6.282325], [2.127073, 0.253769, 6.412851], [4.402406, -1.360328, 6.10927], [9.426662, 5.093633, 6.245794], [6.356065, 1.044413, 6.174718]]}}, {"cell": "Σ5(100) twist boundary with one Ir", "site": "in place of one Al, 0.1 Å from site 3, with like sites only 2.79 Å apart, 12 neighbours at 2.63–2.87 Å and the next at 4.02", "energy_from_the_grain_eV": -0.106, "k_mesh": [6, 6, 3], "energy_eV": -65446.66100844975, "stress_GPa": [[0.3421, -0.0295, 0.0566], [-0.0295, 0.3856, -0.0281], [0.0566, -0.0281, 0.4828]], "total_site_moment_bohr_magnetons": 0.0, "start_made_by": "relaxation in the learned potential PET-OMat", "start_angstrom": {"symbols": ["Al", "Al", "Al", "Al", "Al", "Al", "Al", "Al", "Al", "Al", "Al", "Al", "Al", "Al", "Al", "Al", "Al", "Al", "Al", "Al", "Al", "Al", "Al", "Al", "Al", "Al", "Al", "Al", "Al", "Al", "Al", "Al", "Al", "Al", "Al", "Al", "Al", "Al", "Al", "Al", "Al", "Al", "Ir", "Al", "Al", "Al", "Al", "Al", "Al", "Al", "Al", "Al", "Al", "Al", "Al", "Al", "Al", "Al", "Al", "Al", "Al", "Al", "Al", "Al", "Al", "Al", "Al", "Al", "Al", "Al", "Al", "Al", "Al", "Al", "Al", "Al", "Al", "Al", "Al", "Al", "Al", "Al", "Al", "Al", "Al", "Al", "Al", "Al", "Al", "Al", "Al", "Al", "Al", "Al", "Al", "Al", "Al", "Al", "Al", "Al"], "cell": [[8.470856, -2.823619, 0.0], [2.823619, 8.470856, 0.0], [0.0, 0.0, 20.58118]], "positions": [[8.53081, 2.833048, 16.656464], [2.795763, 2.835543, 16.667845], [2.846176, 5.613948, 16.657726], [8.479002, -2.813799, 16.357414], [8.492323, 0.052956, 16.663645], [9.927181, 4.254567, 18.580214], [4.266871, 4.219183, 18.582558], [7.065669, 1.445351, 18.581155], [1.406169, 1.405234, 18.581789], [9.903046, 1.422346, 18.667254], [8.489995, -2.816771, 0.025583], [8.474642, 0.007605, 0.024295], [8.492427, 2.848416, 0.026641], [2.842562, 2.809203, 0.027315], [2.864492, 5.655086, 0.026507], [1.415674, 1.401652, 2.051851], [9.905991, 1.418347, 1.968587], [9.924957, 4.251657, 2.051398], [4.26916, 4.214728, 2.046765], [7.068678, 1.442494, 2.048221], [2.797495, 2.826047, 3.984267], [2.841451, 5.594923, 3.967275], [5.653357, 2.822641, 4.274603], [8.500468, 0.038489, 3.943908], [8.5274, 2.831584, 3.964868], [3.109767, 6.561221, 14.220015], [8.16031, -0.861333, 14.223653], [7.574544, 3.153041, 14.22601], [9.882183, 1.43076, 14.52167], [3.698425, 2.537477, 14.223826], [7.91787, 1.161249, 12.317344], [1.667773, 2.309228, 12.297161], [9.582378, 3.384956, 12.298929], [3.3509, 4.528305, 12.312049], [5.643662, 2.836979, 12.211067], [9.837151, 1.43464, 10.281182], [3.646582, 2.55765, 10.270681], [3.088735, 6.499316, 10.289249], [8.160746, -0.764192, 10.251604], [7.629436, 3.092523, 10.259569], [3.40477, 4.543212, 8.307115], [8.459781, -2.80591, 8.376772], [7.925953, 1.195833, 8.089055], [1.602913, 2.389481, 8.268404], [9.56609, 3.312913, 8.274858], [8.121711, -0.83162, 6.376275], [7.576203, 3.154589, 6.378192], [9.798625, 1.431982, 6.133111], [3.696512, 2.557813, 6.425845], [3.100694, 6.532065, 6.395271], [2.884501, 0.008239, 16.66168], [8.444854, 5.658258, 16.672204], [5.667958, -0.03387, 16.662063], [5.652903, 2.82898, 16.353412], [5.671488, 5.695777, 16.670399], [4.279297, 1.433188, 18.580009], [7.091382, -1.426512, 18.583464], [4.242423, 7.09067, 18.580252], [7.054259, 4.227837, 18.584638], [4.256657, -1.40027, 18.668122], [5.664645, 2.828554, 0.028507], [5.650389, 5.65534, 0.025266], [2.846032, 0.026614, 0.022884], [8.489468, 5.633685, 0.025473], [5.687784, 0.007595, 0.028555], [7.056747, 4.227508, 2.051338], [4.256636, -1.399866, 1.966587], [4.283492, 1.428363, 2.065321], [7.092679, -1.430835, 2.048246], [4.243506, 7.08994, 2.048415], [8.444877, 5.667515, 3.963909], [5.688207, -0.031409, 3.987521], [-8.1e-05, -0.026339, 4.255353], [5.66759, 5.694859, 3.954737], [2.886785, 0.001521, 3.982963], [5.939005, 0.893697, 14.219689], [5.31943, 4.787941, 14.232078], [1.941967, 0.330594, 14.229376], [4.236421, -1.407612, 14.529347], [9.345072, 5.364115, 14.226987], [5.089078, 6.81479, 12.311681], [7.318153, 5.130891, 12.316623], [3.954178, 0.563545, 12.305619], [6.192461, -1.116213, 12.2904], [-0.018712, 0.025006, 12.213069], [4.230582, -1.387048, 10.302739], [9.283325, 5.355305, 10.272279], [5.96116, 0.859876, 10.272425], [5.35267, 4.819727, 10.298977], [1.965521, 0.353355, 10.285078], [6.206061, -1.073509, 8.30404], [5.695455, 2.810495, 8.372113], [5.090059, 6.820656, 8.284355], [7.312338, 5.154993, 8.292168], [3.928253, 0.558466, 8.296181], [5.354231, 4.774097, 6.384708], [1.89702, 0.370203, 6.389339], [4.259059, -1.37579, 6.103561], [9.344762, 5.369115, 6.40956], [5.94273, 0.91184, 6.414087]]}, "relaxed_by_dft_angstrom": {"symbols": ["Al", "Al", "Al", "Al", "Al", "Al", "Al", "Al", "Al", "Al", "Al", "Al", "Al", "Al", "Al", "Al", "Al", "Al", "Al", "Al", "Al", "Al", "Al", "Al", "Al", "Al", "Al", "Al", "Al", "Al", "Al", "Al", "Al", "Al", "Al", "Al", "Al", "Al", "Al", "Al", "Al", "Al", "Ir", "Al", "Al", "Al", "Al", "Al", "Al", "Al", "Al", "Al", "Al", "Al", "Al", "Al", "Al", "Al", "Al", "Al", "Al", "Al", "Al", "Al", "Al", "Al", "Al", "Al", "Al", "Al", "Al", "Al", "Al", "Al", "Al", "Al", "Al", "Al", "Al", "Al", "Al", "Al", "Al", "Al", "Al", "Al", "Al", "Al", "Al", "Al", "Al", "Al", "Al", "Al", "Al", "Al", "Al", "Al", "Al", "Al"], "cell": [[8.470856, -2.823619, 0.0], [2.823619, 8.470856, 0.0], [0.0, 0.0, 20.58118]], "positions": [[8.53149, 2.829091, 16.656175], [2.795417, 2.830138, 16.664344], [2.845278, 5.611373, 16.655012], [8.475803, -2.818012, 16.359588], [8.492603, 0.050968, 16.667625], [9.929142, 4.253692, 18.579133], [4.269349, 4.214564, 18.579195], [7.068298, 1.444, 18.579736], [1.407584, 1.401801, 18.57889], [9.90522, 1.420937, 18.664124], [8.491353, -2.819895, 0.021985], [8.47634, 0.005781, 0.019776], [8.495013, 2.846467, 0.026284], [2.846328, 2.808416, 0.022223], [2.867212, 5.652654, 0.024249], [1.419034, 1.402373, 2.04605], [9.907215, 1.418663, 1.961975], [9.929761, 4.251726, 2.048318], [4.279751, 4.214608, 2.032822], [7.073259, 1.439814, 2.045349], [2.821987, 2.825893, 3.958333], [2.855492, 5.596907, 3.946599], [5.676991, 2.822425, 4.273463], [8.51207, 0.041788, 3.94726], [8.536487, 2.828389, 3.972174], [3.105583, 6.562623, 14.21606], [8.159802, -0.864964, 14.231662], [7.567391, 3.159317, 14.232737], [9.874823, 1.433853, 14.526213], [3.695075, 2.540927, 14.220154], [7.915955, 1.163286, 12.337518], [1.659562, 2.316698, 12.298328], [9.58255, 3.374197, 12.29992], [3.35581, 4.523073, 12.30647], [5.652527, 2.83327, 12.210539], [9.829018, 1.425647, 10.275387], [3.645884, 2.550924, 10.276815], [3.090596, 6.491372, 10.302227], [8.151233, -0.774381, 10.261523], [7.636064, 3.10647, 10.262816], [3.392391, 4.539568, 8.302821], [8.451597, -2.824744, 8.374003], [7.867673, 1.186587, 8.192281], [1.593828, 2.378374, 8.275162], [9.567708, 3.309851, 8.279617], [8.116119, -0.811536, 6.393534], [7.587651, 3.133961, 6.403589], [9.819422, 1.426376, 6.107013], [3.683061, 2.56025, 6.415494], [3.088804, 6.521136, 6.383607], [2.882938, 0.00635, 16.66334], [8.444381, 5.655148, 16.668283], [5.670466, -0.0366, 16.664638], [5.653461, 2.82676, 16.356347], [5.672288, 5.691856, 16.668153], [4.279565, 1.430256, 18.579459], [7.094581, -1.428353, 18.582025], [4.244, 7.087233, 18.578147], [7.056809, 4.224865, 18.582299], [4.26191, -1.403848, 18.66591], [5.669903, 2.826864, 0.022833], [5.654972, 5.654645, 0.021434], [2.849142, 0.027487, 0.020387], [8.492526, 5.633859, 0.026106], [5.692971, 0.007816, 0.02499], [7.063743, 4.22182, 2.047127], [4.262844, -1.40306, 1.963666], [4.292581, 1.426052, 2.058852], [7.100109, -1.431252, 2.046969], [4.245162, 7.092425, 2.042623], [8.447209, 5.665734, 3.957178], [5.692975, -0.033057, 3.986749], [0.002136, -0.014497, 4.253678], [5.674161, 5.689672, 3.946899], [2.886084, 0.00078, 3.971843], [5.936047, 0.892404, 14.225761], [5.314653, 4.783636, 14.229068], [1.945823, 0.336413, 14.229821], [4.235753, -1.40672, 14.53015], [9.341333, 5.361422, 14.222887], [5.094833, 6.815163, 12.322227], [7.323889, 5.136308, 12.316672], [3.950145, 0.568315, 12.309537], [6.191222, -1.103628, 12.292534], [-0.021078, 0.020556, 12.222946], [4.235874, -1.364343, 10.303782], [9.286651, 5.363297, 10.281098], [5.974042, 0.873848, 10.259815], [5.359167, 4.830918, 10.306374], [1.952967, 0.346373, 10.298552], [6.191538, -1.068429, 8.299664], [5.677409, 2.837046, 8.373361], [5.084819, 6.822268, 8.282877], [7.314316, 5.173077, 8.291079], [3.900576, 0.568506, 8.289497], [5.357182, 4.774834, 6.380484], [1.877834, 0.376769, 6.377392], [4.244296, -1.366021, 6.09252], [9.339696, 5.371321, 6.408208], [5.935725, 0.921544, 6.422442]]}}, {"cell": "Σ5(100) twist boundary with one Ir", "site": "interstitial, with like sites only 2.74 Å apart, 9 neighbours at 2.42–2.69 Å and the next at 3.49", "energy_from_the_grain_eV": -0.049, "k_mesh": [6, 6, 3], "energy_eV": -65986.97368963514, "stress_GPa": [[-0.7431, -0.0283, 0.5848], [-0.0283, -0.7788, -0.2295], [0.5848, -0.2295, -0.9563]], "total_site_moment_bohr_magnetons": 0.0, "start_made_by": "relaxation in the learned potential PET-OMat", "start_angstrom": {"symbols": ["Al", "Al", "Al", "Al", "Al", "Al", "Al", "Al", "Al", "Al", "Al", "Al", "Al", "Al", "Al", "Al", "Al", "Al", "Al", "Al", "Al", "Al", "Al", "Al", "Al", "Al", "Al", "Al", "Al", "Al", "Al", "Al", "Al", "Al", "Al", "Al", "Al", "Al", "Al", "Al", "Al", "Al", "Al", "Al", "Al", "Al", "Al", "Al", "Al", "Al", "Al", "Al", "Al", "Al", "Al", "Al", "Al", "Al", "Al", "Al", "Al", "Al", "Al", "Al", "Al", "Al", "Al", "Al", "Al", "Al", "Al", "Al", "Al", "Al", "Al", "Al", "Al", "Al", "Al", "Al", "Al", "Al", "Al", "Al", "Al", "Al", "Al", "Al", "Al", "Al", "Al", "Al", "Al", "Al", "Al", "Al", "Al", "Al", "Al", "Al", "Ir"], "cell": [[8.470856, -2.823619, 0.0], [2.823619, 8.470856, 0.0], [0.0, 0.0, 20.58118]], "positions": [[8.396413, 2.9254, 16.663432], [2.590669, 2.884878, 16.606586], [2.652015, 5.723814, 16.690241], [8.428779, -2.73523, 16.372287], [8.24864, 0.1566, 16.595611], [9.78329, 4.359227, 18.620245], [4.089867, 4.289318, 18.562423], [6.922991, 1.511648, 18.621668], [1.19516, 1.501423, 18.54908], [9.736287, 1.492048, 18.652105], [8.366464, -2.744878, 0.044317], [8.329011, 0.083686, 0.04746], [8.346042, 2.921753, 0.028629], [2.67243, 2.893389, 0.032431], [2.70549, 5.713447, 0.0157], [1.273926, 1.477831, 2.057049], [9.762413, 1.472112, 1.961886], [9.800546, 4.324197, 2.025551], [4.135658, 4.282406, 2.040672], [6.936727, 1.508213, 2.038449], [2.694266, 2.882068, 3.958212], [2.704946, 5.670068, 3.914197], [5.618254, 2.876246, 4.21669], [8.345694, 0.114305, 3.987147], [8.434532, 2.882116, 3.920743], [3.390467, 6.479536, 14.282929], [8.702537, -0.73778, 14.087738], [7.630106, 3.009002, 14.166459], [10.000101, 1.574976, 14.501056], [3.742206, 2.525384, 14.235505], [8.073404, 1.118157, 12.206416], [1.929818, 2.223107, 12.125278], [9.772923, 3.298786, 12.24048], [3.512226, 4.478257, 12.288272], [5.757903, 2.781801, 12.166427], [10.023336, 1.368327, 10.229178], [3.82977, 2.483771, 10.205735], [3.249662, 6.429443, 10.265024], [8.295075, -0.91315, 10.301353], [7.768341, 3.085097, 10.246359], [3.479115, 4.467501, 8.22956], [8.568989, -2.883068, 8.346832], [8.0496, 1.096424, 8.266842], [1.79765, 2.243021, 8.261923], [9.735566, 3.342459, 8.253598], [8.28086, -0.926218, 6.384679], [7.67927, 3.100589, 6.38302], [9.936104, 1.427521, 6.076658], [3.791563, 2.470616, 6.321698], [3.262124, 6.490425, 6.323091], [2.706027, 0.061317, 16.700129], [8.253309, 5.70234, 16.78263], [5.407003, 0.148903, 16.82901], [5.551984, 2.901603, 16.391483], [5.463444, 5.74461, 16.618821], [4.045769, 1.550152, 18.642774], [6.918672, -1.332695, 18.678543], [4.100328, 7.158614, 18.608683], [6.866752, 4.278955, 18.602311], [4.083192, -1.344865, 18.712285], [5.517338, 2.901135, 0.035006], [5.486011, 5.707403, 0.021737], [2.683762, 0.103469, 0.036281], [8.331449, 5.695342, 0.053706], [5.521545, 0.08466, 0.058691], [6.919156, 4.296957, 2.051638], [4.104343, -1.362302, 1.963366], [4.141288, 1.506661, 2.030026], [6.962224, -1.364557, 2.049391], [4.114539, 7.146072, 2.030942], [8.344744, 5.699194, 3.961906], [5.520231, 0.021013, 3.913292], [-0.032103, 0.053674, 4.220833], [5.523304, 5.7565, 3.984745], [2.781621, 0.056589, 3.924002], [5.971039, 0.973549, 14.247463], [5.494566, 4.683065, 14.191949], [2.122271, 0.267544, 14.162987], [4.124891, -1.474172, 14.522711], [9.474731, 4.898097, 14.336037], [5.264194, 6.730776, 12.263363], [7.475469, 5.02411, 12.270887], [4.119335, 0.513554, 12.249877], [6.366478, -1.237634, 12.509894], [0.166406, -0.091277, 12.230653], [4.391477, -1.444193, 10.302464], [9.438792, 5.322708, 10.315928], [6.09104, 0.765901, 10.285396], [5.486126, 4.773949, 10.258324], [2.123582, 0.228442, 10.238937], [6.306861, -1.179218, 8.273874], [5.772963, 2.761531, 8.32615], [5.23, 6.743182, 8.269922], [7.456599, 5.082053, 8.27849], [4.092905, 0.499162, 8.240388], [5.46748, 4.718833, 6.381027], [2.021332, 0.269005, 6.386003], [4.288385, -1.401149, 6.07823], [9.437156, 5.309026, 6.336057], [6.08801, 0.834448, 6.321316], [6.579016, -1.265256, 15.168346]]}, "relaxed_by_dft_angstrom": {"symbols": ["Al", "Al", "Al", "Al", "Al", "Al", "Al", "Al", "Al", "Al", "Al", "Al", "Al", "Al", "Al", "Al", "Al", "Al", "Al", "Al", "Al", "Al", "Al", "Al", "Al", "Al", "Al", "Al", "Al", "Al", "Al", "Al", "Al", "Al", "Al", "Al", "Al", "Al", "Al", "Al", "Al", "Al", "Al", "Al", "Al", "Al", "Al", "Al", "Al", "Al", "Al", "Al", "Al", "Al", "Al", "Al", "Al", "Al", "Al", "Al", "Al", "Al", "Al", "Al", "Al", "Al", "Al", "Al", "Al", "Al", "Al", "Al", "Al", "Al", "Al", "Al", "Al", "Al", "Al", "Al", "Al", "Al", "Al", "Al", "Al", "Al", "Al", "Al", "Al", "Al", "Al", "Al", "Al", "Al", "Al", "Al", "Al", "Al", "Al", "Al", "Ir"], "cell": [[8.470856, -2.823619, 0.0], [2.823619, 8.470856, 0.0], [0.0, 0.0, 20.58118]], "positions": [[8.372077, 2.924378, 16.665249], [2.593964, 2.892767, 16.6114], [2.645395, 5.726752, 16.673449], [8.391959, -2.741863, 16.420487], [8.252806, 0.144989, 16.63576], [9.775747, 4.348326, 18.610027], [4.096946, 4.292895, 18.565589], [6.91068, 1.510213, 18.626559], [1.213809, 1.498376, 18.579792], [9.740021, 1.501845, 18.650277], [8.344504, -2.74468, 0.044912], [8.319398, 0.078543, 0.045518], [8.344131, 2.924418, 0.028574], [2.67938, 2.892207, 0.029575], [2.712898, 5.715487, 0.018558], [1.268932, 1.474623, 2.051769], [9.768935, 1.472971, 1.961661], [9.797243, 4.324625, 2.032876], [4.135788, 4.280788, 2.042818], [6.932617, 1.504351, 2.040425], [2.697571, 2.874194, 3.958711], [2.714813, 5.671267, 3.919867], [5.596667, 2.872236, 4.231487], [8.357891, 0.122003, 3.974975], [8.430684, 2.887137, 3.917721], [3.4194, 6.475903, 14.268919], [8.700266, -0.768289, 14.118111], [7.658248, 3.030929, 14.147948], [10.019997, 1.554317, 14.485475], [3.757119, 2.502404, 14.230255], [8.075137, 1.107709, 12.227054], [1.901862, 2.240644, 12.158241], [9.766663, 3.30367, 12.234755], [3.505278, 4.475002, 12.27925], [5.752734, 2.780111, 12.175325], [10.01466, 1.364917, 10.237395], [3.815791, 2.486691, 10.228073], [3.24669, 6.438927, 10.260862], [8.294008, -0.901191, 10.290075], [7.761452, 3.082269, 10.261402], [3.481443, 4.475212, 8.239679], [8.577106, -2.867383, 8.339795], [8.04372, 1.096876, 8.2623], [1.795266, 2.250794, 8.254669], [9.730159, 3.339156, 8.250771], [8.272223, -0.917737, 6.368617], [7.681647, 3.101893, 6.381479], [9.942055, 1.406246, 6.072574], [3.78715, 2.479935, 6.339238], [3.254691, 6.504249, 6.331947], [2.691237, 0.074605, 16.702146], [8.231477, 5.69138, 16.771496], [5.411676, 0.145824, 16.82165], [5.5257, 2.911231, 16.388371], [5.449154, 5.768594, 16.612483], [4.061367, 1.546505, 18.629034], [6.923861, -1.350512, 18.654934], [4.093085, 7.153174, 18.6155], [6.868498, 4.282785, 18.60769], [4.08529, -1.341418, 18.707051], [5.508592, 2.901209, 0.031364], [5.492848, 5.713343, 0.027526], [2.689252, 0.105361, 0.032685], [8.336846, 5.702368, 0.054409], [5.526894, 0.082306, 0.050698], [6.91551, 4.296102, 2.048746], [4.116508, -1.353263, 1.963425], [4.148515, 1.505044, 2.038995], [6.957682, -1.367474, 2.06026], [4.108524, 7.147038, 2.030436], [8.341305, 5.693663, 3.963092], [5.53144, 0.016441, 3.925952], [-0.053355, 0.052818, 4.226214], [5.536082, 5.760696, 3.971378], [2.77835, 0.056834, 3.915823], [6.005078, 0.965726, 14.234199], [5.490933, 4.681675, 14.19452], [2.150478, 0.255674, 14.141825], [4.155272, -1.492615, 14.505166], [9.510314, 4.889932, 14.341227], [5.26623, 6.723513, 12.240653], [7.469297, 5.032209, 12.274576], [4.118225, 0.504531, 12.245513], [6.363249, -1.237396, 12.496281], [0.165051, -0.086057, 12.223422], [4.395705, -1.451639, 10.292555], [9.435667, 5.315352, 10.301037], [6.087441, 0.768992, 10.284514], [5.483454, 4.777452, 10.261862], [2.122129, 0.244676, 10.253605], [6.307969, -1.18176, 8.260212], [5.76652, 2.773987, 8.335645], [5.235319, 6.752426, 8.265755], [7.457638, 5.081915, 8.265959], [4.091798, 0.495242, 8.247382], [5.45979, 4.730208, 6.375851], [2.031688, 0.278497, 6.379844], [4.300919, -1.41899, 6.068535], [9.440488, 5.303988, 6.333059], [6.078002, 0.849703, 6.331727], [6.581651, -1.267147, 15.179297]]}}], "run_times": ["r²SCAN equation of state in the DFT code (1 atoms): 5 s on 16 vCPUs (AMD EPYC).", "vibrations with the learned potential PET-OMat (108 atoms): 67 s on 16 vCPUs (Intel Xeon).", "search for sites, and vibrations, with the learned potential PET-OMat, 4 runs (88 to 108 atoms): 93 to 350 s each on 16 vCPUs (AMD EPYC).", "r²SCAN relaxation, 14 runs (88 to 108 atoms): 35 to 769 s each on 16 vCPUs (AMD EPYC, Intel Xeon).", "search for the boundary's structure with the learned potential PET-OMat, 3 runs (88 to 100 atoms): 37 to 52 s each on 16 vCPUs (Intel Xeon)."]}